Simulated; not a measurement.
{"series": "Added O atoms in amorphous In–Ga–Zn oxides with In:Ga = 2:1", "what_changes": "Zn's share of the cations, and the rate of cooling where the members' names differ in it", "about": "These values are gathered from the members' own records, and the series may have further members that aren't given here. A pair of members is compared in the methods that have both. The methods disagree on it if two put it in opposite orders, each by more than any stated margin, and it's otherwise too close to tell if one is within that margin. Signs are counted likewise. A percentage is null where the mean size is within the margin. Agreement between methods doesn't show that they're right.", "quantities": [{"quantity": "the mean over sites of the barrier of the lowest hop found at charge −2 (the spare oxide ion moves on), in eV", "methods_and_checks": ["Plane-wave PAW DFT in our DFT code, in periodic amorphous cells of about 72 metal atoms that a learned potential quenched and r²SCAN relaxed. r²SCAN found the structures, and the hybrids are single points there. DD-PBE0 has 1/ε∞ of exact exchange, and HISS is a double range-separated hybrid. Each site is an O that was chosen at random, apart from its cell's others. \"HSE06, relaxed\" is no single point, but has each structure converged again in HSE06. At each charge DFT relaxed starting structures about the site. Where a first round of those gave a form of the wanted sort, with an even number of electrons, a learned potential proposed more. The lowest form of that sort was taken, which needn't be the lowest in the cell. Where hops were searched, it then settled, step by step, into any lower minimum that it reaches with its charge kept, either over less than 0.2 eV or, if that minimum is no hop away, by a way no higher than its lowest hop. The film wasn't annealed about it. At −2 the added O is an oxide ion like the rest, and is taken to be the one that is left over when all O are matched to the perfect film's sites by the least movement. At 0 two O are bonded, as a peroxide. The first starts lay within about 3.5 Å of the chosen O, and were followed wherever they relaxed to. The charge −1, which has one hole within 4.2 Å of the added O, was searched from their forms. A single hole counts as trapped if two atoms have at least 0.45 of its spin in r²SCAN, by Hirshfeld's moments. r²SCAN tends to spread a hole, and to distort the film too little about it. It may find none where a hybrid would, and the hybrids' single points may bind one too weakly. That, or a missed form, would make the correlation energy U too low. So a hole was also relaxed in HSE06 directly, with the metals pushed back from one O near the defect, and the spin set there. It began from r²SCAN's lowest minimum, or from the form with no hole, and r²SCAN's starts may include its result. In \"HSE06, relaxed\", levels and comparisons between sites take the lower of the two forms, unless that hole went over 4.2 Å away. Where it's over 0.1 eV the lower, those comparisons leave out the other methods' values that involve this charge, as a film's means always do. They leave out those values in every method where HSE06's hole didn't stay at the defect, and r²SCAN's lies over 0.2 eV above one that spread or went elsewhere. A hop moves the defect by over 1.5 Å, or changes which anions are bonded to each other. It keeps its charge all the way, and in r²SCAN has a barrier back of at least 0.15 eV. Ways on which the charge leaves for a band weren't aimed at, and don't count. An oxide ion often moves by pushing on the next, so any O within 3 Å of it may make that move. But where the spare's own place moves no more than 1.5 Å, it's called a rearrangement, and isn't ranked among the ion's hops. A peroxide's paths were searched without spin, so a lower one on which its two holes part would be missed. A hop's barrier is r²SCAN's highest saddle over the start, with no zero-point energy or correction for images. Where it has several, those within 0.1 eV of that one were tested too, and some lower ones, as where its prefactor is large. So was every saddle at which a peroxide's bond is over 1.6 Å long, or shared with a third O, as the hybrids raise those. Its rate adds the waiting time over any of them that lengthens the wait by a quarter or more in some method. An untested one may still be the slowest. A rate is along that one way, and counts no time in any minimum but the start. A hop's end may fall further. A single hop may be undone, so these aren't the activation energies of diffusion. A hop is a site's lowest of its sort in r²SCAN, even where the defect would sooner ionise. A site has no value where none of that sort was converged, and may have none where its search suggests a lower one, so those that have one needn't be typical. Nor has it one in a method in which the hop is shallow, with a filled level at its start or a counted saddle over the conduction edge or within 0.3 eV of it. Of a site's hops that end with the same sort of bonds among anions, only the lowest counts, and none does where a lower way was left unjoined. Two sites that lead to one form and hop count once. The methods share their sites, so they can agree on a difference that is only the sites' scatter. At 14 sites of seven such defects in two compositions, r²SCAN's search was repeated with about twice the starts and paths. Two, of F and Cl in an O's place, found lower starts and hadn't ended. Of the others' 14 lowest barriers, eight stayed within 0.05 eV, and six fell, by 3 to 23%, so a lower hop is often missed. Converged again in cells four times as large, in r²SCAN at the lower cutoff, 13 barriers moved by 0.06 eV (root mean square; 4% of their mean), and one of them by about 20%. Another, which moves 26 atoms, didn't converge there. At the same structures, 94 r²SCAN barriers, none of them O₂'s, differed in VASP by 0.05 eV (root mean square; 4% of their mean), and the oxide ion's by 9%. Against the RPA at the same structures, 131 barriers of F, Cl, N₂ and the oxide ion differed by 8% in r²SCAN, 4% in HSE06, 5% in DD-PBE0 and 14% in HISS (root mean squares, over their mean of 1.3 eV). But 31 of a peroxide were on average 5% under the RPA's in r²SCAN, and 28% over it in HSE06, 33% in DD-PBE0 and 55% in HISS. These defects' prefactors weren't tested, and nor was the harmonic approximation. We know of no measured barrier or rate that is surely this defect's, so these values are unchecked."], "members": [{"member": "In:Ga:Zn = 2:1:0, cooled at 10 K/ps", "note": "Over 13 of 16 sites, with a standard error of about 0.08. At 3 of them, in some method and with electrons at the conduction edge, the defect may sooner change its charge.", "r²SCAN": 0.74, "HSE06": 0.82, "DD-PBE0": 0.82, "HISS": 0.94, "HSE06, relaxed": 0.81}, {"member": "In:Ga:Zn = 2:1:1, cooled at 10 K/ps", "note": "Over 12 of 16 sites, with a standard error of about 0.10. At 5 of them, in some method and with electrons at the conduction edge, the defect may sooner change its charge.", "r²SCAN": 0.85, "HSE06": 0.84, "DD-PBE0": 0.85, "HISS": 0.87, "HSE06, relaxed": 0.84}, {"member": "In:Ga:Zn = 4:2:3, cooled at 10 K/ps", "note": "Over 9 of 12 sites, with a standard error of about 0.11. Those that have it needn't be typical. At 1 of them, in some method and with electrons at the conduction edge, the defect may sooner change its charge.", "r²SCAN": 0.63, "HSE06": 0.66, "DD-PBE0": 0.67, "HISS": 0.76, "HSE06, relaxed": 0.66}, {"member": "In:Ga:Zn = 2:1:2, cooled at 10 K/ps", "note": "Over 11 of 14 sites, with a standard error of about 0.08. At 2 of them, in some method and with electrons at the conduction edge, the defect may sooner change its charge.", "r²SCAN": 0.6, "HSE06": 0.61, "DD-PBE0": 0.61, "HISS": 0.64, "HSE06, relaxed": 0.6}, {"member": "In:Ga:Zn = 2:1:3, cooled at 10 K/ps", "note": "Over 10 of 14 sites, with a standard error of about 0.14. Those that have it needn't be typical. At 2 of them, in some method and with electrons at the conduction edge, the defect may sooner change its charge.", "r²SCAN": 0.88, "HSE06": 0.92, "DD-PBE0": 0.93, "HISS": 1.0, "HSE06, relaxed": 0.92}], "agreement": {"margin": 0.19, "all methods": {"on_each_member's_sign": {"agree": 5, "disagree": 0}, "on_each_pair's_order": {"agree": 3, "disagree": 0, "too_close_to_tell": 7}}, "HSE06 against r²SCAN": {"on_each_member's_sign": {"agree": 5, "disagree": 0}, "on_each_pair's_order": {"agree": 3, "disagree": 0, "too_close_to_tell": 7}, "mean_difference": 0.03, "mean_absolute_difference_as_percent_of_the_mean_size": 4.6, "mean_absolute_difference_in_changes_between_members_as_percent_of_their_mean_size": null}, "DD-PBE0 against r²SCAN": {"on_each_member's_sign": {"agree": 5, "disagree": 0}, "on_each_pair's_order": {"agree": 3, "disagree": 0, "too_close_to_tell": 7}, "mean_difference": 0.036, "mean_absolute_difference_as_percent_of_the_mean_size": 4.9, "mean_absolute_difference_in_changes_between_members_as_percent_of_their_mean_size": null}, "HISS against r²SCAN": {"on_each_member's_sign": {"agree": 5, "disagree": 0}, "on_each_pair's_order": {"agree": 3, "disagree": 0, "too_close_to_tell": 7}, "mean_difference": 0.102, "mean_absolute_difference_as_percent_of_the_mean_size": 13.8, "mean_absolute_difference_in_changes_between_members_as_percent_of_their_mean_size": null}, "HSE06, relaxed against r²SCAN": {"on_each_member's_sign": {"agree": 5, "disagree": 0}, "on_each_pair's_order": {"agree": 3, "disagree": 0, "too_close_to_tell": 7}, "mean_difference": 0.026, "mean_absolute_difference_as_percent_of_the_mean_size": 4.1, "mean_absolute_difference_in_changes_between_members_as_percent_of_their_mean_size": null}}}, {"quantity": "the mean over sites of log10 of the rate per second of the lowest hop found at charge −2 (the spare oxide ion moves on), at 400 °C", "methods_and_checks": ["Plane-wave PAW DFT in our DFT code, in periodic amorphous cells of about 72 metal atoms that a learned potential quenched and r²SCAN relaxed. r²SCAN found the structures, and the hybrids are single points there. DD-PBE0 has 1/ε∞ of exact exchange, and HISS is a double range-separated hybrid. Each site is an O that was chosen at random, apart from its cell's others. \"HSE06, relaxed\" is no single point, but has each structure converged again in HSE06. At each charge DFT relaxed starting structures about the site. Where a first round of those gave a form of the wanted sort, with an even number of electrons, a learned potential proposed more. The lowest form of that sort was taken, which needn't be the lowest in the cell. Where hops were searched, it then settled, step by step, into any lower minimum that it reaches with its charge kept, either over less than 0.2 eV or, if that minimum is no hop away, by a way no higher than its lowest hop. The film wasn't annealed about it. At −2 the added O is an oxide ion like the rest, and is taken to be the one that is left over when all O are matched to the perfect film's sites by the least movement. At 0 two O are bonded, as a peroxide. The first starts lay within about 3.5 Å of the chosen O, and were followed wherever they relaxed to. The charge −1, which has one hole within 4.2 Å of the added O, was searched from their forms. A single hole counts as trapped if two atoms have at least 0.45 of its spin in r²SCAN, by Hirshfeld's moments. r²SCAN tends to spread a hole, and to distort the film too little about it. It may find none where a hybrid would, and the hybrids' single points may bind one too weakly. That, or a missed form, would make the correlation energy U too low. So a hole was also relaxed in HSE06 directly, with the metals pushed back from one O near the defect, and the spin set there. It began from r²SCAN's lowest minimum, or from the form with no hole, and r²SCAN's starts may include its result. In \"HSE06, relaxed\", levels and comparisons between sites take the lower of the two forms, unless that hole went over 4.2 Å away. Where it's over 0.1 eV the lower, those comparisons leave out the other methods' values that involve this charge, as a film's means always do. They leave out those values in every method where HSE06's hole didn't stay at the defect, and r²SCAN's lies over 0.2 eV above one that spread or went elsewhere. A hop moves the defect by over 1.5 Å, or changes which anions are bonded to each other. It keeps its charge all the way, and in r²SCAN has a barrier back of at least 0.15 eV. Ways on which the charge leaves for a band weren't aimed at, and don't count. An oxide ion often moves by pushing on the next, so any O within 3 Å of it may make that move. But where the spare's own place moves no more than 1.5 Å, it's called a rearrangement, and isn't ranked among the ion's hops. A peroxide's paths were searched without spin, so a lower one on which its two holes part would be missed. A hop's barrier is r²SCAN's highest saddle over the start, with no zero-point energy or correction for images. Where it has several, those within 0.1 eV of that one were tested too, and some lower ones, as where its prefactor is large. So was every saddle at which a peroxide's bond is over 1.6 Å long, or shared with a third O, as the hybrids raise those. Its rate adds the waiting time over any of them that lengthens the wait by a quarter or more in some method. An untested one may still be the slowest. A rate is along that one way, and counts no time in any minimum but the start. A hop's end may fall further. A single hop may be undone, so these aren't the activation energies of diffusion. A hop is a site's lowest of its sort in r²SCAN, even where the defect would sooner ionise. A site has no value where none of that sort was converged, and may have none where its search suggests a lower one, so those that have one needn't be typical. Nor has it one in a method in which the hop is shallow, with a filled level at its start or a counted saddle over the conduction edge or within 0.3 eV of it. Of a site's hops that end with the same sort of bonds among anions, only the lowest counts, and none does where a lower way was left unjoined. Rates are from harmonic transition-state theory with quantum modes and no thermal expansion, times Skodje and Truhlar's tunnelling factor for a parabolic barrier. A prefactor is one saddle's rate divided by exp(−barrier/kT), so it includes the zero-point energy, which the barrier leaves out. Every method's rate has r²SCAN's prefactor, in which any other mode within 15 cm⁻¹ of zero counts as 15. Two sites that lead to one form and hop count once. The methods share their sites, so they can agree on a difference that is only the sites' scatter. At 14 sites of seven such defects in two compositions, r²SCAN's search was repeated with about twice the starts and paths. Two, of F and Cl in an O's place, found lower starts and hadn't ended. Of the others' 14 lowest barriers, eight stayed within 0.05 eV, and six fell, by 3 to 23%, so a lower hop is often missed. Converged again in cells four times as large, in r²SCAN at the lower cutoff, 13 barriers moved by 0.06 eV (root mean square; 4% of their mean), and one of them by about 20%. Another, which moves 26 atoms, didn't converge there. At the same structures, 94 r²SCAN barriers, none of them O₂'s, differed in VASP by 0.05 eV (root mean square; 4% of their mean), and the oxide ion's by 9%. Against the RPA at the same structures, 131 barriers of F, Cl, N₂ and the oxide ion differed by 8% in r²SCAN, 4% in HSE06, 5% in DD-PBE0 and 14% in HISS (root mean squares, over their mean of 1.3 eV). But 31 of a peroxide were on average 5% under the RPA's in r²SCAN, and 28% over it in HSE06, 33% in DD-PBE0 and 55% in HISS. These defects' prefactors weren't tested, and nor was the harmonic approximation. We know of no measured barrier or rate that is surely this defect's, so these values are unchecked."], "members": [{"member": "In:Ga:Zn = 2:1:0, cooled at 10 K/ps", "note": "Over 13 of 16 sites, with a standard error of about 0.57. At 3 of them, in some method and with electrons at the conduction edge, the defect may sooner change its charge.", "r²SCAN": 7.6, "HSE06": 7.1, "DD-PBE0": 7.0, "HISS": 6.1, "HSE06, relaxed": 7.1}, {"member": "In:Ga:Zn = 2:1:1, cooled at 10 K/ps", "note": "Over 12 of 16 sites, with a standard error of about 0.74. At 5 of them, in some method and with electrons at the conduction edge, the defect may sooner change its charge.", "r²SCAN": 6.6, "HSE06": 6.7, "DD-PBE0": 6.7, "HISS": 6.5, "HSE06, relaxed": 6.7}, {"member": "In:Ga:Zn = 4:2:3, cooled at 10 K/ps", "note": "Over 9 of 12 sites, with a standard error of about 0.87. Those that have it needn't be typical. At 1 of them, in some method and with electrons at the conduction edge, the defect may sooner change its charge.", "r²SCAN": 8.2, "HSE06": 8.0, "DD-PBE0": 7.9, "HISS": 7.2, "HSE06, relaxed": 8.0}, {"member": "In:Ga:Zn = 2:1:2, cooled at 10 K/ps", "note": "Over 11 of 14 sites, with a standard error of about 0.65. At 2 of them, in some method and with electrons at the conduction edge, the defect may sooner change its charge.", "r²SCAN": 8.4, "HSE06": 8.4, "DD-PBE0": 8.3, "HISS": 8.1, "HSE06, relaxed": 8.4}, {"member": "In:Ga:Zn = 2:1:3, cooled at 10 K/ps", "note": "Over 10 of 14 sites, with a standard error of about 0.90. Those that have it needn't be typical. At 2 of them, in some method and with electrons at the conduction edge, the defect may sooner change its charge.", "r²SCAN": 6.3, "HSE06": 6.0, "DD-PBE0": 6.0, "HISS": 5.6, "HSE06, relaxed": 6.0}], "agreement": {"margin": 1.27, "all methods": {"on_each_member's_sign": {"agree": 5, "disagree": 0}, "on_each_pair's_order": {"agree": 3, "disagree": 0, "too_close_to_tell": 7}}, "HSE06 against r²SCAN": {"on_each_member's_sign": {"agree": 5, "disagree": 0}, "on_each_pair's_order": {"agree": 4, "disagree": 0, "too_close_to_tell": 6}, "mean_difference": -0.18, "mean_absolute_difference_as_percent_of_the_mean_size": 3.0, "mean_absolute_difference_in_changes_between_members_as_percent_of_their_mean_size": null}, "DD-PBE0 against r²SCAN": {"on_each_member's_sign": {"agree": 5, "disagree": 0}, "on_each_pair's_order": {"agree": 3, "disagree": 0, "too_close_to_tell": 7}, "mean_difference": -0.24, "mean_absolute_difference_as_percent_of_the_mean_size": 3.8, "mean_absolute_difference_in_changes_between_members_as_percent_of_their_mean_size": null}, "HISS against r²SCAN": {"on_each_member's_sign": {"agree": 5, "disagree": 0}, "on_each_pair's_order": {"agree": 3, "disagree": 0, "too_close_to_tell": 7}, "mean_difference": -0.72, "mean_absolute_difference_as_percent_of_the_mean_size": 9.7, "mean_absolute_difference_in_changes_between_members_as_percent_of_their_mean_size": null}, "HSE06, relaxed against r²SCAN": {"on_each_member's_sign": {"agree": 5, "disagree": 0}, "on_each_pair's_order": {"agree": 4, "disagree": 0, "too_close_to_tell": 6}, "mean_difference": -0.18, "mean_absolute_difference_as_percent_of_the_mean_size": 3.0, "mean_absolute_difference_in_changes_between_members_as_percent_of_their_mean_size": null}}}, {"quantity": "the mean over sites of the barrier of the lowest hop found at charge 0 (the O–O bond passes to another pair of O), in eV", "methods_and_checks": ["Plane-wave PAW DFT in our DFT code, in periodic amorphous cells of about 72 metal atoms that a learned potential quenched and r²SCAN relaxed. r²SCAN found the structures, and the hybrids are single points there. DD-PBE0 has 1/ε∞ of exact exchange, and HISS is a double range-separated hybrid. Each site is an O that was chosen at random, apart from its cell's others. \"HSE06, relaxed\" is no single point, but has each structure converged again in HSE06. At each charge DFT relaxed starting structures about the site. Where a first round of those gave a form of the wanted sort, with an even number of electrons, a learned potential proposed more. The lowest form of that sort was taken, which needn't be the lowest in the cell. Where hops were searched, it then settled, step by step, into any lower minimum that it reaches with its charge kept, either over less than 0.2 eV or, if that minimum is no hop away, by a way no higher than its lowest hop. The film wasn't annealed about it. At −2 the added O is an oxide ion like the rest, and is taken to be the one that is left over when all O are matched to the perfect film's sites by the least movement. At 0 two O are bonded, as a peroxide. The first starts lay within about 3.5 Å of the chosen O, and were followed wherever they relaxed to. The charge −1, which has one hole within 4.2 Å of the added O, was searched from their forms. A single hole counts as trapped if two atoms have at least 0.45 of its spin in r²SCAN, by Hirshfeld's moments. r²SCAN tends to spread a hole, and to distort the film too little about it. It may find none where a hybrid would, and the hybrids' single points may bind one too weakly. That, or a missed form, would make the correlation energy U too low. So a hole was also relaxed in HSE06 directly, with the metals pushed back from one O near the defect, and the spin set there. It began from r²SCAN's lowest minimum, or from the form with no hole, and r²SCAN's starts may include its result. In \"HSE06, relaxed\", levels and comparisons between sites take the lower of the two forms, unless that hole went over 4.2 Å away. Where it's over 0.1 eV the lower, those comparisons leave out the other methods' values that involve this charge, as a film's means always do. They leave out those values in every method where HSE06's hole didn't stay at the defect, and r²SCAN's lies over 0.2 eV above one that spread or went elsewhere. A hop moves the defect by over 1.5 Å, or changes which anions are bonded to each other. It keeps its charge all the way, and in r²SCAN has a barrier back of at least 0.15 eV. Ways on which the charge leaves for a band weren't aimed at, and don't count. An oxide ion often moves by pushing on the next, so any O within 3 Å of it may make that move. But where the spare's own place moves no more than 1.5 Å, it's called a rearrangement, and isn't ranked among the ion's hops. A peroxide's paths were searched without spin, so a lower one on which its two holes part would be missed. A hop's barrier is r²SCAN's highest saddle over the start, with no zero-point energy or correction for images. Where it has several, those within 0.1 eV of that one were tested too, and some lower ones, as where its prefactor is large. So was every saddle at which a peroxide's bond is over 1.6 Å long, or shared with a third O, as the hybrids raise those. Its rate adds the waiting time over any of them that lengthens the wait by a quarter or more in some method. An untested one may still be the slowest. A rate is along that one way, and counts no time in any minimum but the start. A hop's end may fall further. A single hop may be undone, so these aren't the activation energies of diffusion. A hop is a site's lowest of its sort in r²SCAN, even where the defect would sooner ionise. A site has no value where none of that sort was converged, and may have none where its search suggests a lower one, so those that have one needn't be typical. Nor has it one in a method in which the hop is shallow, with a filled level at its start or a counted saddle over the conduction edge or within 0.3 eV of it. Of a site's hops that end with the same sort of bonds among anions, only the lowest counts, and none does where a lower way was left unjoined. Two sites that lead to one form and hop count once. The methods share their sites, so they can agree on a difference that is only the sites' scatter. At 14 sites of seven such defects in two compositions, r²SCAN's search was repeated with about twice the starts and paths. Two, of F and Cl in an O's place, found lower starts and hadn't ended. Of the others' 14 lowest barriers, eight stayed within 0.05 eV, and six fell, by 3 to 23%, so a lower hop is often missed. Converged again in cells four times as large, in r²SCAN at the lower cutoff, 13 barriers moved by 0.06 eV (root mean square; 4% of their mean), and one of them by about 20%. Another, which moves 26 atoms, didn't converge there. At the same structures, 94 r²SCAN barriers, none of them O₂'s, differed in VASP by 0.05 eV (root mean square; 4% of their mean), and the oxide ion's by 9%. Against the RPA at the same structures, 131 barriers of F, Cl, N₂ and the oxide ion differed by 8% in r²SCAN, 4% in HSE06, 5% in DD-PBE0 and 14% in HISS (root mean squares, over their mean of 1.3 eV). But 31 of a peroxide were on average 5% under the RPA's in r²SCAN, and 28% over it in HSE06, 33% in DD-PBE0 and 55% in HISS. These defects' prefactors weren't tested, and nor was the harmonic approximation. We know of no measured barrier or rate that is surely this defect's, so these values are unchecked."], "members": [{"member": "In:Ga:Zn = 2:1:0, cooled at 10 K/ps", "note": "Over 16 of 16 sites, with a standard error of about 0.08. At 16 of them, in some method and with electrons at the conduction edge, the defect may sooner change its charge.", "r²SCAN": 0.97, "HSE06": 1.36, "DD-PBE0": 1.39, "HISS": 1.71, "HSE06, relaxed": 1.37}, {"member": "In:Ga:Zn = 2:1:1, cooled at 10 K/ps", "note": "Over 16 of 16 sites, with a standard error of about 0.06. At 16 of them, in some method and with electrons at the conduction edge, the defect may sooner change its charge.", "r²SCAN": 1.06, "HSE06": 1.41, "DD-PBE0": 1.46, "HISS": 1.71, "HSE06, relaxed": 1.41}, {"member": "In:Ga:Zn = 4:2:3, cooled at 10 K/ps", "note": "Over 10 of 12 sites, with a standard error of about 0.07. At 10 of them, in some method and with electrons at the conduction edge, the defect may sooner change its charge.", "r²SCAN": 0.97, "HSE06": 1.37, "DD-PBE0": 1.41, "HISS": 1.7, "HSE06, relaxed": 1.37}, {"member": "In:Ga:Zn = 2:1:2, cooled at 10 K/ps", "note": "Over 13 of 14 sites, with a standard error of about 0.05. At 13 of them, in some method and with electrons at the conduction edge, the defect may sooner change its charge.", "r²SCAN": 1.05, "HSE06": 1.43, "DD-PBE0": 1.47, "HISS": 1.74, "HSE06, relaxed": 1.44}, {"member": "In:Ga:Zn = 2:1:3, cooled at 10 K/ps", "note": "Over 12 of 14 sites, with a standard error of about 0.05. At 12 of them, in some method and with electrons at the conduction edge, the defect may sooner change its charge.", "r²SCAN": 1.09, "HSE06": 1.53, "DD-PBE0": 1.57, "HISS": 1.88, "HSE06, relaxed": 1.53}], "agreement": {"margin": 0.11, "all methods": {"on_each_member's_sign": {"agree": 5, "disagree": 0}, "on_each_pair's_order": {"agree": 2, "disagree": 0, "too_close_to_tell": 8}}, "HSE06 against r²SCAN": {"on_each_member's_sign": {"agree": 5, "disagree": 0}, "on_each_pair's_order": {"agree": 2, "disagree": 0, "too_close_to_tell": 8}, "mean_difference": 0.392, "mean_absolute_difference_as_percent_of_the_mean_size": 38.1, "mean_absolute_difference_in_changes_between_members_as_percent_of_their_mean_size": null}, "DD-PBE0 against r²SCAN": {"on_each_member's_sign": {"agree": 5, "disagree": 0}, "on_each_pair's_order": {"agree": 2, "disagree": 0, "too_close_to_tell": 8}, "mean_difference": 0.432, "mean_absolute_difference_as_percent_of_the_mean_size": 42.0, "mean_absolute_difference_in_changes_between_members_as_percent_of_their_mean_size": null}, "HISS against r²SCAN": {"on_each_member's_sign": {"agree": 5, "disagree": 0}, "on_each_pair's_order": {"agree": 2, "disagree": 0, "too_close_to_tell": 8}, "mean_difference": 0.72, "mean_absolute_difference_as_percent_of_the_mean_size": 70.0, "mean_absolute_difference_in_changes_between_members_as_percent_of_their_mean_size": null}, "HSE06, relaxed against r²SCAN": {"on_each_member's_sign": {"agree": 5, "disagree": 0}, "on_each_pair's_order": {"agree": 2, "disagree": 0, "too_close_to_tell": 8}, "mean_difference": 0.396, "mean_absolute_difference_as_percent_of_the_mean_size": 38.5, "mean_absolute_difference_in_changes_between_members_as_percent_of_their_mean_size": null}}}, {"quantity": "the mean over sites of log10 of the rate per second of the lowest hop found at charge 0 (the O–O bond passes to another pair of O), at 400 °C", "methods_and_checks": ["Plane-wave PAW DFT in our DFT code, in periodic amorphous cells of about 72 metal atoms that a learned potential quenched and r²SCAN relaxed. r²SCAN found the structures, and the hybrids are single points there. DD-PBE0 has 1/ε∞ of exact exchange, and HISS is a double range-separated hybrid. Each site is an O that was chosen at random, apart from its cell's others. \"HSE06, relaxed\" is no single point, but has each structure converged again in HSE06. At each charge DFT relaxed starting structures about the site. Where a first round of those gave a form of the wanted sort, with an even number of electrons, a learned potential proposed more. The lowest form of that sort was taken, which needn't be the lowest in the cell. Where hops were searched, it then settled, step by step, into any lower minimum that it reaches with its charge kept, either over less than 0.2 eV or, if that minimum is no hop away, by a way no higher than its lowest hop. The film wasn't annealed about it. At −2 the added O is an oxide ion like the rest, and is taken to be the one that is left over when all O are matched to the perfect film's sites by the least movement. At 0 two O are bonded, as a peroxide. The first starts lay within about 3.5 Å of the chosen O, and were followed wherever they relaxed to. The charge −1, which has one hole within 4.2 Å of the added O, was searched from their forms. A single hole counts as trapped if two atoms have at least 0.45 of its spin in r²SCAN, by Hirshfeld's moments. r²SCAN tends to spread a hole, and to distort the film too little about it. It may find none where a hybrid would, and the hybrids' single points may bind one too weakly. That, or a missed form, would make the correlation energy U too low. So a hole was also relaxed in HSE06 directly, with the metals pushed back from one O near the defect, and the spin set there. It began from r²SCAN's lowest minimum, or from the form with no hole, and r²SCAN's starts may include its result. In \"HSE06, relaxed\", levels and comparisons between sites take the lower of the two forms, unless that hole went over 4.2 Å away. Where it's over 0.1 eV the lower, those comparisons leave out the other methods' values that involve this charge, as a film's means always do. They leave out those values in every method where HSE06's hole didn't stay at the defect, and r²SCAN's lies over 0.2 eV above one that spread or went elsewhere. A hop moves the defect by over 1.5 Å, or changes which anions are bonded to each other. It keeps its charge all the way, and in r²SCAN has a barrier back of at least 0.15 eV. Ways on which the charge leaves for a band weren't aimed at, and don't count. An oxide ion often moves by pushing on the next, so any O within 3 Å of it may make that move. But where the spare's own place moves no more than 1.5 Å, it's called a rearrangement, and isn't ranked among the ion's hops. A peroxide's paths were searched without spin, so a lower one on which its two holes part would be missed. A hop's barrier is r²SCAN's highest saddle over the start, with no zero-point energy or correction for images. Where it has several, those within 0.1 eV of that one were tested too, and some lower ones, as where its prefactor is large. So was every saddle at which a peroxide's bond is over 1.6 Å long, or shared with a third O, as the hybrids raise those. Its rate adds the waiting time over any of them that lengthens the wait by a quarter or more in some method. An untested one may still be the slowest. A rate is along that one way, and counts no time in any minimum but the start. A hop's end may fall further. A single hop may be undone, so these aren't the activation energies of diffusion. A hop is a site's lowest of its sort in r²SCAN, even where the defect would sooner ionise. A site has no value where none of that sort was converged, and may have none where its search suggests a lower one, so those that have one needn't be typical. Nor has it one in a method in which the hop is shallow, with a filled level at its start or a counted saddle over the conduction edge or within 0.3 eV of it. Of a site's hops that end with the same sort of bonds among anions, only the lowest counts, and none does where a lower way was left unjoined. Rates are from harmonic transition-state theory with quantum modes and no thermal expansion, times Skodje and Truhlar's tunnelling factor for a parabolic barrier. A prefactor is one saddle's rate divided by exp(−barrier/kT), so it includes the zero-point energy, which the barrier leaves out. Every method's rate has r²SCAN's prefactor, in which any other mode within 15 cm⁻¹ of zero counts as 15. Two sites that lead to one form and hop count once. The methods share their sites, so they can agree on a difference that is only the sites' scatter. At 14 sites of seven such defects in two compositions, r²SCAN's search was repeated with about twice the starts and paths. Two, of F and Cl in an O's place, found lower starts and hadn't ended. Of the others' 14 lowest barriers, eight stayed within 0.05 eV, and six fell, by 3 to 23%, so a lower hop is often missed. Converged again in cells four times as large, in r²SCAN at the lower cutoff, 13 barriers moved by 0.06 eV (root mean square; 4% of their mean), and one of them by about 20%. Another, which moves 26 atoms, didn't converge there. At the same structures, 94 r²SCAN barriers, none of them O₂'s, differed in VASP by 0.05 eV (root mean square; 4% of their mean), and the oxide ion's by 9%. Against the RPA at the same structures, 131 barriers of F, Cl, N₂ and the oxide ion differed by 8% in r²SCAN, 4% in HSE06, 5% in DD-PBE0 and 14% in HISS (root mean squares, over their mean of 1.3 eV). But 31 of a peroxide were on average 5% under the RPA's in r²SCAN, and 28% over it in HSE06, 33% in DD-PBE0 and 55% in HISS. These defects' prefactors weren't tested, and nor was the harmonic approximation. We know of no measured barrier or rate that is surely this defect's, so these values are unchecked."], "members": [{"member": "In:Ga:Zn = 2:1:0, cooled at 10 K/ps", "note": "Over 16 of 16 sites, with a standard error of about 0.59. At 16 of them, in some method and with electrons at the conduction edge, the defect may sooner change its charge.", "r²SCAN": 6.1, "HSE06": 3.2, "DD-PBE0": 2.9, "HISS": 0.6, "HSE06, relaxed": 3.1}, {"member": "In:Ga:Zn = 2:1:1, cooled at 10 K/ps", "note": "Over 16 of 16 sites, with a standard error of about 0.46. At 16 of them, in some method and with electrons at the conduction edge, the defect may sooner change its charge.", "r²SCAN": 5.2, "HSE06": 2.6, "DD-PBE0": 2.2, "HISS": 0.4, "HSE06, relaxed": 2.6}, {"member": "In:Ga:Zn = 4:2:3, cooled at 10 K/ps", "note": "Over 10 of 12 sites, with a standard error of about 0.48. At 10 of them, in some method and with electrons at the conduction edge, the defect may sooner change its charge.", "r²SCAN": 5.9, "HSE06": 2.9, "DD-PBE0": 2.5, "HISS": 0.4, "HSE06, relaxed": 2.9}, {"member": "In:Ga:Zn = 2:1:2, cooled at 10 K/ps", "note": "Over 13 of 14 sites, with a standard error of about 0.32. At 13 of them, in some method and with electrons at the conduction edge, the defect may sooner change its charge.", "r²SCAN": 5.5, "HSE06": 2.6, "DD-PBE0": 2.3, "HISS": 0.3, "HSE06, relaxed": 2.6}, {"member": "In:Ga:Zn = 2:1:3, cooled at 10 K/ps", "note": "Over 12 of 14 sites, with a standard error of about 0.40. At 12 of them, in some method and with electrons at the conduction edge, the defect may sooner change its charge.", "r²SCAN": 5.4, "HSE06": 2.1, "DD-PBE0": 1.8, "HISS": -0.5, "HSE06, relaxed": 2.2}], "agreement": {"margin": 0.83, "all methods": {"on_each_member's_sign": {"agree": 0, "disagree": 0, "too_close_to_tell": 5}, "on_each_pair's_order": {"agree": 0, "disagree": 0, "too_close_to_tell": 10}}, "HSE06 against r²SCAN": {"on_each_member's_sign": {"agree": 5, "disagree": 0}, "on_each_pair's_order": {"agree": 0, "disagree": 0, "too_close_to_tell": 10}, "mean_difference": -2.94, "mean_absolute_difference_as_percent_of_the_mean_size": 52.3, "mean_absolute_difference_in_changes_between_members_as_percent_of_their_mean_size": null}, "DD-PBE0 against r²SCAN": {"on_each_member's_sign": {"agree": 5, "disagree": 0}, "on_each_pair's_order": {"agree": 0, "disagree": 0, "too_close_to_tell": 10}, "mean_difference": -3.28, "mean_absolute_difference_as_percent_of_the_mean_size": 58.4, "mean_absolute_difference_in_changes_between_members_as_percent_of_their_mean_size": null}, "HISS against r²SCAN": {"on_each_member's_sign": {"agree": 0, "disagree": 0, "too_close_to_tell": 5}, "on_each_pair's_order": {"agree": 0, "disagree": 0, "too_close_to_tell": 10}, "mean_difference": -5.38, "mean_absolute_difference_as_percent_of_the_mean_size": 95.7, "mean_absolute_difference_in_changes_between_members_as_percent_of_their_mean_size": null}, "HSE06, relaxed against r²SCAN": {"on_each_member's_sign": {"agree": 5, "disagree": 0}, "on_each_pair's_order": {"agree": 0, "disagree": 0, "too_close_to_tell": 10}, "mean_difference": -2.94, "mean_absolute_difference_as_percent_of_the_mean_size": 52.3, "mean_absolute_difference_in_changes_between_members_as_percent_of_their_mean_size": null}}}, {"quantity": "the mean over sites of the level (0/−2) from the conduction edge, in eV", "methods_and_checks": ["Plane-wave PAW DFT in our DFT code, in periodic amorphous cells of about 72 metal atoms that a learned potential quenched and r²SCAN relaxed. r²SCAN found the structures, and the hybrids are single points there. DD-PBE0 has 1/ε∞ of exact exchange, and HISS is a double range-separated hybrid. Each site is an O that was chosen at random, apart from its cell's others. \"HSE06, relaxed\" is no single point, but has each structure converged again in HSE06. At each charge DFT relaxed starting structures about the site. Where a first round of those gave a form of the wanted sort, with an even number of electrons, a learned potential proposed more. The lowest form of that sort was taken, which needn't be the lowest in the cell. Where hops were searched, it then settled, step by step, into any lower minimum that it reaches with its charge kept, either over less than 0.2 eV or, if that minimum is no hop away, by a way no higher than its lowest hop. The film wasn't annealed about it. At −2 the added O is an oxide ion like the rest, and is taken to be the one that is left over when all O are matched to the perfect film's sites by the least movement. At 0 two O are bonded, as a peroxide. The first starts lay within about 3.5 Å of the chosen O, and were followed wherever they relaxed to. The charge −1, which has one hole within 4.2 Å of the added O, was searched from their forms. A single hole counts as trapped if two atoms have at least 0.45 of its spin in r²SCAN, by Hirshfeld's moments. r²SCAN tends to spread a hole, and to distort the film too little about it. It may find none where a hybrid would, and the hybrids' single points may bind one too weakly. That, or a missed form, would make the correlation energy U too low. So a hole was also relaxed in HSE06 directly, with the metals pushed back from one O near the defect, and the spin set there. It began from r²SCAN's lowest minimum, or from the form with no hole, and r²SCAN's starts may include its result. In \"HSE06, relaxed\", levels and comparisons between sites take the lower of the two forms, unless that hole went over 4.2 Å away. Where it's over 0.1 eV the lower, those comparisons leave out the other methods' values that involve this charge, as a film's means always do. They leave out those values in every method where HSE06's hole didn't stay at the defect, and r²SCAN's lies over 0.2 eV above one that spread or went elsewhere. A formation energy has the Fermi level at the same method's conduction edge, counts O from ½O₂ at rest, and has Kumagai and Oba's correction for a charge's images. A level (q/q′) is the Fermi level at which those charges' lowest forms tie. Unless they say otherwise, levels are counted from the same method's conduction edge in the perfect cell, with its atoms at rest, so a positive one is in the band. The valence edge is that cell's highest filled level, and a level under it means that the holes would rather be in the band. Two charges' forms may lie at different places, and what is calculated from both then includes the energy of that move. A site that has no such form, as one that traps nothing, has no value. Two sites that lead to one form count once. The methods share their sites, so they can agree on a difference that is only the sites' scatter. At 30 sites of ten such defects in three compositions, r²SCAN's search was repeated with up to twice the starts and other random shakes. Of their 55 forms, 51 kept their energy within 0.05 eV. The other four differed by 0.3 to 0.5 eV (20 to 35% of r²SCAN's mean gap), two each way, so a search can miss a lower form. In cells four times as large, relaxed again in r²SCAN at the lower cutoff and with no new search, 55 formation energies moved by 0.13 eV, and 39 levels by 0.12 (root mean squares; both about 9% of that gap). Those of charged added O, of two holes and of two trapped electrons moved by up to 0.5. At the same structures, 16 r²SCAN levels differed in VASP by 0.04 eV, and 47 formation energies by 0.08 (root mean squares; 3 and 6% of that gap). From each method's conduction edge, 27 two-electron levels of added O, and of N, F or Cl in an O's place, lay on average 0.60 eV higher in r²SCAN than in the RPA with G₀W₀'s edge, and 0.42 higher in HSE06 (20 and 14% of G₀W₀'s gap). DD-PBE0's and HISS's differed from the RPA's by 2 and 4% of it (root mean squares). No energy or level of this defect in an amorphous film was compared with a measurement, so those and their trends with composition are unchecked. We found no sound measured energy of a peroxide of In, Ga or Zn. In crystals, the enthalpies of making Li₂O₂, SrO₂ and BaO₂ from their metals' oxides and O₂ were compared with measured ones, at 298 K and with r²SCAN's harmonic modes. HSE06's were too high by 0.29 eV for each added O (a root mean square; 49% of their size), which misses our bar of 0.2 eV, DD-PBE0's by 49%, HISS's by 41% and r²SCAN's by 27%. HSE06's changes between metals were off by 17% of the measured changes, within our bar of 50%. HSE06's gap of amorphous InGaZnO₄ is 21% under measured ones, and DD-PBE0's and HISS's are 8 to 9% over."], "members": [{"member": "In:Ga:Zn = 2:1:0, cooled at 10 K/ps", "note": "Over 16 of 16 sites, with a standard error of about 0.06. Hops were searched at 15 sites, which lets a form settle lower.", "r²SCAN": -0.66, "HSE06": -0.8, "DD-PBE0": -1.14, "HISS": -1.26, "HSE06, relaxed": -0.84}, {"member": "In:Ga:Zn = 2:1:1, cooled at 10 K/ps", "note": "Over 15 of 16 sites, with a standard error of about 0.05. Hops were searched at 16 sites, which lets a form settle lower.", "r²SCAN": -0.72, "HSE06": -0.87, "DD-PBE0": -1.24, "HISS": -1.31, "HSE06, relaxed": -0.91}, {"member": "In:Ga:Zn = 4:2:3, cooled at 10 K/ps", "note": "Over 11 of 12 sites, with a standard error of about 0.10. Hops were searched at 12 sites, which lets a form settle lower.", "r²SCAN": -0.68, "HSE06": -0.79, "DD-PBE0": -1.16, "HISS": -1.17, "HSE06, relaxed": -0.82}, {"member": "In:Ga:Zn = 2:1:2, cooled at 10 K/ps", "note": "Over 13 of 14 sites, with a standard error of about 0.06. Hops were searched at 14 sites, which lets a form settle lower.", "r²SCAN": -0.65, "HSE06": -0.81, "DD-PBE0": -1.17, "HISS": -1.22, "HSE06, relaxed": -0.84}, {"member": "In:Ga:Zn = 2:1:3, cooled at 10 K/ps", "note": "Over 14 of 14 sites, with a standard error of about 0.07. Hops were searched at 14 sites, which lets a form settle lower.", "r²SCAN": -0.66, "HSE06": -0.78, "DD-PBE0": -1.12, "HISS": -1.16, "HSE06, relaxed": -0.81}], "agreement": {"margin": 0.13, "all methods": {"on_each_member's_sign": {"agree": 5, "disagree": 0}, "on_each_pair's_order": {"agree": 0, "disagree": 0, "too_close_to_tell": 10}}, "HSE06 against r²SCAN": {"on_each_member's_sign": {"agree": 5, "disagree": 0}, "on_each_pair's_order": {"agree": 0, "disagree": 0, "too_close_to_tell": 10}, "mean_difference": -0.136, "mean_absolute_difference_as_percent_of_the_mean_size": 20.2, "mean_absolute_difference_in_changes_between_members_as_percent_of_their_mean_size": null}, "DD-PBE0 against r²SCAN": {"on_each_member's_sign": {"agree": 5, "disagree": 0}, "on_each_pair's_order": {"agree": 0, "disagree": 0, "too_close_to_tell": 10}, "mean_difference": -0.492, "mean_absolute_difference_as_percent_of_the_mean_size": 73.0, "mean_absolute_difference_in_changes_between_members_as_percent_of_their_mean_size": null}, "HISS against r²SCAN": {"on_each_member's_sign": {"agree": 5, "disagree": 0}, "on_each_pair's_order": {"agree": 0, "disagree": 0, "too_close_to_tell": 10}, "mean_difference": -0.55, "mean_absolute_difference_as_percent_of_the_mean_size": 81.6, "mean_absolute_difference_in_changes_between_members_as_percent_of_their_mean_size": null}, "HSE06, relaxed against r²SCAN": {"on_each_member's_sign": {"agree": 5, "disagree": 0}, "on_each_pair's_order": {"agree": 0, "disagree": 0, "too_close_to_tell": 10}, "mean_difference": -0.17, "mean_absolute_difference_as_percent_of_the_mean_size": 25.2, "mean_absolute_difference_in_changes_between_members_as_percent_of_their_mean_size": null}}}, {"quantity": "the mean over sites of the level (0/−1) from the conduction edge, in eV", "methods_and_checks": ["Plane-wave PAW DFT in our DFT code, in periodic amorphous cells of about 72 metal atoms that a learned potential quenched and r²SCAN relaxed. r²SCAN found the structures, and the hybrids are single points there. DD-PBE0 has 1/ε∞ of exact exchange, and HISS is a double range-separated hybrid. Each site is an O that was chosen at random, apart from its cell's others. \"HSE06, relaxed\" is no single point, but has each structure converged again in HSE06. At each charge DFT relaxed starting structures about the site. Where a first round of those gave a form of the wanted sort, with an even number of electrons, a learned potential proposed more. The lowest form of that sort was taken, which needn't be the lowest in the cell. Where hops were searched, it then settled, step by step, into any lower minimum that it reaches with its charge kept, either over less than 0.2 eV or, if that minimum is no hop away, by a way no higher than its lowest hop. The film wasn't annealed about it. At −2 the added O is an oxide ion like the rest, and is taken to be the one that is left over when all O are matched to the perfect film's sites by the least movement. At 0 two O are bonded, as a peroxide. The first starts lay within about 3.5 Å of the chosen O, and were followed wherever they relaxed to. The charge −1, which has one hole within 4.2 Å of the added O, was searched from their forms. A single hole counts as trapped if two atoms have at least 0.45 of its spin in r²SCAN, by Hirshfeld's moments. r²SCAN tends to spread a hole, and to distort the film too little about it. It may find none where a hybrid would, and the hybrids' single points may bind one too weakly. That, or a missed form, would make the correlation energy U too low. So a hole was also relaxed in HSE06 directly, with the metals pushed back from one O near the defect, and the spin set there. It began from r²SCAN's lowest minimum, or from the form with no hole, and r²SCAN's starts may include its result. In \"HSE06, relaxed\", levels and comparisons between sites take the lower of the two forms, unless that hole went over 4.2 Å away. Where it's over 0.1 eV the lower, those comparisons leave out the other methods' values that involve this charge, as a film's means always do. They leave out those values in every method where HSE06's hole didn't stay at the defect, and r²SCAN's lies over 0.2 eV above one that spread or went elsewhere. A formation energy has the Fermi level at the same method's conduction edge, counts O from ½O₂ at rest, and has Kumagai and Oba's correction for a charge's images. A level (q/q′) is the Fermi level at which those charges' lowest forms tie. Unless they say otherwise, levels are counted from the same method's conduction edge in the perfect cell, with its atoms at rest, so a positive one is in the band. The valence edge is that cell's highest filled level, and a level under it means that the holes would rather be in the band. Two charges' forms may lie at different places, and what is calculated from both then includes the energy of that move. A site that has no such form, as one that traps nothing, has no value. Two sites that lead to one form count once. The methods share their sites, so they can agree on a difference that is only the sites' scatter. At 30 sites of ten such defects in three compositions, r²SCAN's search was repeated with up to twice the starts and other random shakes. Of their 55 forms, 51 kept their energy within 0.05 eV. The other four differed by 0.3 to 0.5 eV (20 to 35% of r²SCAN's mean gap), two each way, so a search can miss a lower form. In cells four times as large, relaxed again in r²SCAN at the lower cutoff and with no new search, 55 formation energies moved by 0.13 eV, and 39 levels by 0.12 (root mean squares; both about 9% of that gap). Those of charged added O, of two holes and of two trapped electrons moved by up to 0.5. At the same structures, 16 r²SCAN levels differed in VASP by 0.04 eV, and 47 formation energies by 0.08 (root mean squares; 3 and 6% of that gap). From each method's conduction edge, 27 two-electron levels of added O, and of N, F or Cl in an O's place, lay on average 0.60 eV higher in r²SCAN than in the RPA with G₀W₀'s edge, and 0.42 higher in HSE06 (20 and 14% of G₀W₀'s gap). DD-PBE0's and HISS's differed from the RPA's by 2 and 4% of it (root mean squares). No energy or level of this defect in an amorphous film was compared with a measurement, so those and their trends with composition are unchecked. We found no sound measured energy of a peroxide of In, Ga or Zn. In crystals, the enthalpies of making Li₂O₂, SrO₂ and BaO₂ from their metals' oxides and O₂ were compared with measured ones, at 298 K and with r²SCAN's harmonic modes. HSE06's were too high by 0.29 eV for each added O (a root mean square; 49% of their size), which misses our bar of 0.2 eV, DD-PBE0's by 49%, HISS's by 41% and r²SCAN's by 27%. HSE06's changes between metals were off by 17% of the measured changes, within our bar of 50%. HSE06's gap of amorphous InGaZnO₄ is 21% under measured ones, and DD-PBE0's and HISS's are 8 to 9% over."], "members": [{"member": "In:Ga:Zn = 2:1:0, cooled at 10 K/ps", "note": "Over 16 of 16 sites, with a standard error of about 0.09. Hops were searched at 15 sites, which lets a form settle lower.", "HSE06, relaxed": -0.31}, {"member": "In:Ga:Zn = 2:1:1, cooled at 10 K/ps", "note": "Over 15 of 16 sites, with a standard error of about 0.07. Hops were searched at 16 sites, which lets a form settle lower.", "HSE06, relaxed": -0.51}, {"member": "In:Ga:Zn = 4:2:3, cooled at 10 K/ps", "note": "Over 11 of 12 sites, with a standard error of about 0.15. Hops were searched at 12 sites, which lets a form settle lower.", "HSE06, relaxed": -0.38}, {"member": "In:Ga:Zn = 2:1:2, cooled at 10 K/ps", "note": "Over 14 of 14 sites, with a standard error of about 0.08. Hops were searched at 14 sites, which lets a form settle lower.", "HSE06, relaxed": -0.37}, {"member": "In:Ga:Zn = 2:1:3, cooled at 10 K/ps", "note": "Over 14 of 14 sites, with a standard error of about 0.09. Hops were searched at 14 sites, which lets a form settle lower.", "HSE06, relaxed": -0.38}]}, {"quantity": "the mean over sites of the level (−1/−2) from the conduction edge, in eV", "methods_and_checks": ["Plane-wave PAW DFT in our DFT code, in periodic amorphous cells of about 72 metal atoms that a learned potential quenched and r²SCAN relaxed. r²SCAN found the structures, and the hybrids are single points there. DD-PBE0 has 1/ε∞ of exact exchange, and HISS is a double range-separated hybrid. Each site is an O that was chosen at random, apart from its cell's others. \"HSE06, relaxed\" is no single point, but has each structure converged again in HSE06. At each charge DFT relaxed starting structures about the site. Where a first round of those gave a form of the wanted sort, with an even number of electrons, a learned potential proposed more. The lowest form of that sort was taken, which needn't be the lowest in the cell. Where hops were searched, it then settled, step by step, into any lower minimum that it reaches with its charge kept, either over less than 0.2 eV or, if that minimum is no hop away, by a way no higher than its lowest hop. The film wasn't annealed about it. At −2 the added O is an oxide ion like the rest, and is taken to be the one that is left over when all O are matched to the perfect film's sites by the least movement. At 0 two O are bonded, as a peroxide. The first starts lay within about 3.5 Å of the chosen O, and were followed wherever they relaxed to. The charge −1, which has one hole within 4.2 Å of the added O, was searched from their forms. A single hole counts as trapped if two atoms have at least 0.45 of its spin in r²SCAN, by Hirshfeld's moments. r²SCAN tends to spread a hole, and to distort the film too little about it. It may find none where a hybrid would, and the hybrids' single points may bind one too weakly. That, or a missed form, would make the correlation energy U too low. So a hole was also relaxed in HSE06 directly, with the metals pushed back from one O near the defect, and the spin set there. It began from r²SCAN's lowest minimum, or from the form with no hole, and r²SCAN's starts may include its result. In \"HSE06, relaxed\", levels and comparisons between sites take the lower of the two forms, unless that hole went over 4.2 Å away. Where it's over 0.1 eV the lower, those comparisons leave out the other methods' values that involve this charge, as a film's means always do. They leave out those values in every method where HSE06's hole didn't stay at the defect, and r²SCAN's lies over 0.2 eV above one that spread or went elsewhere. A formation energy has the Fermi level at the same method's conduction edge, counts O from ½O₂ at rest, and has Kumagai and Oba's correction for a charge's images. A level (q/q′) is the Fermi level at which those charges' lowest forms tie. Unless they say otherwise, levels are counted from the same method's conduction edge in the perfect cell, with its atoms at rest, so a positive one is in the band. The valence edge is that cell's highest filled level, and a level under it means that the holes would rather be in the band. Two charges' forms may lie at different places, and what is calculated from both then includes the energy of that move. A site that has no such form, as one that traps nothing, has no value. Two sites that lead to one form count once. The methods share their sites, so they can agree on a difference that is only the sites' scatter. At 30 sites of ten such defects in three compositions, r²SCAN's search was repeated with up to twice the starts and other random shakes. Of their 55 forms, 51 kept their energy within 0.05 eV. The other four differed by 0.3 to 0.5 eV (20 to 35% of r²SCAN's mean gap), two each way, so a search can miss a lower form. In cells four times as large, relaxed again in r²SCAN at the lower cutoff and with no new search, 55 formation energies moved by 0.13 eV, and 39 levels by 0.12 (root mean squares; both about 9% of that gap). Those of charged added O, of two holes and of two trapped electrons moved by up to 0.5. At the same structures, 16 r²SCAN levels differed in VASP by 0.04 eV, and 47 formation energies by 0.08 (root mean squares; 3 and 6% of that gap). From each method's conduction edge, 27 two-electron levels of added O, and of N, F or Cl in an O's place, lay on average 0.60 eV higher in r²SCAN than in the RPA with G₀W₀'s edge, and 0.42 higher in HSE06 (20 and 14% of G₀W₀'s gap). DD-PBE0's and HISS's differed from the RPA's by 2 and 4% of it (root mean squares). No energy or level of this defect in an amorphous film was compared with a measurement, so those and their trends with composition are unchecked. We found no sound measured energy of a peroxide of In, Ga or Zn. In crystals, the enthalpies of making Li₂O₂, SrO₂ and BaO₂ from their metals' oxides and O₂ were compared with measured ones, at 298 K and with r²SCAN's harmonic modes. HSE06's were too high by 0.29 eV for each added O (a root mean square; 49% of their size), which misses our bar of 0.2 eV, DD-PBE0's by 49%, HISS's by 41% and r²SCAN's by 27%. HSE06's changes between metals were off by 17% of the measured changes, within our bar of 50%. HSE06's gap of amorphous InGaZnO₄ is 21% under measured ones, and DD-PBE0's and HISS's are 8 to 9% over."], "members": [{"member": "In:Ga:Zn = 2:1:0, cooled at 10 K/ps", "note": "Over 15 of 16 sites, with a standard error of about 0.05. Hops were searched at 15 sites, which lets a form settle lower.", "HSE06, relaxed": -1.37}, {"member": "In:Ga:Zn = 2:1:1, cooled at 10 K/ps", "note": "Over 13 of 16 sites, with a standard error of about 0.07. Hops were searched at 16 sites, which lets a form settle lower.", "HSE06, relaxed": -1.32}, {"member": "In:Ga:Zn = 4:2:3, cooled at 10 K/ps", "note": "Over 12 of 12 sites, with a standard error of about 0.06. Hops were searched at 12 sites, which lets a form settle lower.", "HSE06, relaxed": -1.28}, {"member": "In:Ga:Zn = 2:1:2, cooled at 10 K/ps", "note": "Over 13 of 14 sites, with a standard error of about 0.05. Hops were searched at 14 sites, which lets a form settle lower.", "HSE06, relaxed": -1.28}, {"member": "In:Ga:Zn = 2:1:3, cooled at 10 K/ps", "note": "Over 13 of 14 sites, with a standard error of about 0.07. Hops were searched at 14 sites, which lets a form settle lower.", "HSE06, relaxed": -1.21}]}, {"quantity": "the mean over sites of the level (0/−2) over the valence edge, in eV", "methods_and_checks": ["Plane-wave PAW DFT in our DFT code, in periodic amorphous cells of about 72 metal atoms that a learned potential quenched and r²SCAN relaxed. r²SCAN found the structures, and the hybrids are single points there. DD-PBE0 has 1/ε∞ of exact exchange, and HISS is a double range-separated hybrid. Each site is an O that was chosen at random, apart from its cell's others. \"HSE06, relaxed\" is no single point, but has each structure converged again in HSE06. At each charge DFT relaxed starting structures about the site. Where a first round of those gave a form of the wanted sort, with an even number of electrons, a learned potential proposed more. The lowest form of that sort was taken, which needn't be the lowest in the cell. Where hops were searched, it then settled, step by step, into any lower minimum that it reaches with its charge kept, either over less than 0.2 eV or, if that minimum is no hop away, by a way no higher than its lowest hop. The film wasn't annealed about it. At −2 the added O is an oxide ion like the rest, and is taken to be the one that is left over when all O are matched to the perfect film's sites by the least movement. At 0 two O are bonded, as a peroxide. The first starts lay within about 3.5 Å of the chosen O, and were followed wherever they relaxed to. The charge −1, which has one hole within 4.2 Å of the added O, was searched from their forms. A single hole counts as trapped if two atoms have at least 0.45 of its spin in r²SCAN, by Hirshfeld's moments. r²SCAN tends to spread a hole, and to distort the film too little about it. It may find none where a hybrid would, and the hybrids' single points may bind one too weakly. That, or a missed form, would make the correlation energy U too low. So a hole was also relaxed in HSE06 directly, with the metals pushed back from one O near the defect, and the spin set there. It began from r²SCAN's lowest minimum, or from the form with no hole, and r²SCAN's starts may include its result. In \"HSE06, relaxed\", levels and comparisons between sites take the lower of the two forms, unless that hole went over 4.2 Å away. Where it's over 0.1 eV the lower, those comparisons leave out the other methods' values that involve this charge, as a film's means always do. They leave out those values in every method where HSE06's hole didn't stay at the defect, and r²SCAN's lies over 0.2 eV above one that spread or went elsewhere. A formation energy has the Fermi level at the same method's conduction edge, counts O from ½O₂ at rest, and has Kumagai and Oba's correction for a charge's images. A level (q/q′) is the Fermi level at which those charges' lowest forms tie. Unless they say otherwise, levels are counted from the same method's conduction edge in the perfect cell, with its atoms at rest, so a positive one is in the band. The valence edge is that cell's highest filled level, and a level under it means that the holes would rather be in the band. Two charges' forms may lie at different places, and what is calculated from both then includes the energy of that move. A site that has no such form, as one that traps nothing, has no value. Two sites that lead to one form count once. The methods share their sites, so they can agree on a difference that is only the sites' scatter. At 30 sites of ten such defects in three compositions, r²SCAN's search was repeated with up to twice the starts and other random shakes. Of their 55 forms, 51 kept their energy within 0.05 eV. The other four differed by 0.3 to 0.5 eV (20 to 35% of r²SCAN's mean gap), two each way, so a search can miss a lower form. In cells four times as large, relaxed again in r²SCAN at the lower cutoff and with no new search, 55 formation energies moved by 0.13 eV, and 39 levels by 0.12 (root mean squares; both about 9% of that gap). Those of charged added O, of two holes and of two trapped electrons moved by up to 0.5. At the same structures, 16 r²SCAN levels differed in VASP by 0.04 eV, and 47 formation energies by 0.08 (root mean squares; 3 and 6% of that gap). From each method's conduction edge, 27 two-electron levels of added O, and of N, F or Cl in an O's place, lay on average 0.60 eV higher in r²SCAN than in the RPA with G₀W₀'s edge, and 0.42 higher in HSE06 (20 and 14% of G₀W₀'s gap). DD-PBE0's and HISS's differed from the RPA's by 2 and 4% of it (root mean squares). No energy or level of this defect in an amorphous film was compared with a measurement, so those and their trends with composition are unchecked. We found no sound measured energy of a peroxide of In, Ga or Zn. In crystals, the enthalpies of making Li₂O₂, SrO₂ and BaO₂ from their metals' oxides and O₂ were compared with measured ones, at 298 K and with r²SCAN's harmonic modes. HSE06's were too high by 0.29 eV for each added O (a root mean square; 49% of their size), which misses our bar of 0.2 eV, DD-PBE0's by 49%, HISS's by 41% and r²SCAN's by 27%. HSE06's changes between metals were off by 17% of the measured changes, within our bar of 50%. HSE06's gap of amorphous InGaZnO₄ is 21% under measured ones, and DD-PBE0's and HISS's are 8 to 9% over."], "members": [{"member": "In:Ga:Zn = 2:1:0, cooled at 10 K/ps", "note": "Over 16 of 16 sites, with a standard error of about 0.06. Hops were searched at 15 sites, which lets a form settle lower.", "r²SCAN": 0.75, "HSE06": 1.62, "DD-PBE0": 2.06, "HISS": 2.12, "HSE06, relaxed": 1.64}, {"member": "In:Ga:Zn = 2:1:1, cooled at 10 K/ps", "note": "Over 15 of 16 sites, with a standard error of about 0.05. Hops were searched at 16 sites, which lets a form settle lower.", "r²SCAN": 0.52, "HSE06": 1.45, "DD-PBE0": 1.94, "HISS": 1.95, "HSE06, relaxed": 1.49}, {"member": "In:Ga:Zn = 4:2:3, cooled at 10 K/ps", "note": "Over 11 of 12 sites, with a standard error of about 0.09. Hops were searched at 12 sites, which lets a form settle lower.", "r²SCAN": 0.45, "HSE06": 1.42, "DD-PBE0": 1.92, "HISS": 1.97, "HSE06, relaxed": 1.46}, {"member": "In:Ga:Zn = 2:1:2, cooled at 10 K/ps", "note": "Over 13 of 14 sites, with a standard error of about 0.06. Hops were searched at 14 sites, which lets a form settle lower.", "r²SCAN": 0.55, "HSE06": 1.51, "DD-PBE0": 1.98, "HISS": 2.0, "HSE06, relaxed": 1.52}, {"member": "In:Ga:Zn = 2:1:3, cooled at 10 K/ps", "note": "Over 14 of 14 sites, with a standard error of about 0.06. Hops were searched at 14 sites, which lets a form settle lower.", "r²SCAN": 0.42, "HSE06": 1.41, "DD-PBE0": 1.86, "HISS": 1.93, "HSE06, relaxed": 1.44}], "agreement": {"margin": 0.12, "all methods": {"on_each_member's_sign": {"agree": 5, "disagree": 0}, "on_each_pair's_order": {"agree": 2, "disagree": 0, "too_close_to_tell": 8}}, "HSE06 against r²SCAN": {"on_each_member's_sign": {"agree": 5, "disagree": 0}, "on_each_pair's_order": {"agree": 3, "disagree": 0, "too_close_to_tell": 7}, "mean_difference": 0.944, "mean_absolute_difference_as_percent_of_the_mean_size": 175.5, "mean_absolute_difference_in_changes_between_members_as_percent_of_their_mean_size": 36.8}, "DD-PBE0 against r²SCAN": {"on_each_member's_sign": {"agree": 5, "disagree": 0}, "on_each_pair's_order": {"agree": 2, "disagree": 0, "too_close_to_tell": 8}, "mean_difference": 1.41, "mean_absolute_difference_as_percent_of_the_mean_size": 262.8, "mean_absolute_difference_in_changes_between_members_as_percent_of_their_mean_size": 44.7}, "HISS against r²SCAN": {"on_each_member's_sign": {"agree": 5, "disagree": 0}, "on_each_pair's_order": {"agree": 3, "disagree": 0, "too_close_to_tell": 7}, "mean_difference": 1.46, "mean_absolute_difference_as_percent_of_the_mean_size": 270.6, "mean_absolute_difference_in_changes_between_members_as_percent_of_their_mean_size": 50.0}, "HSE06, relaxed against r²SCAN": {"on_each_member's_sign": {"agree": 5, "disagree": 0}, "on_each_pair's_order": {"agree": 3, "disagree": 0, "too_close_to_tell": 7}, "mean_difference": 0.972, "mean_absolute_difference_as_percent_of_the_mean_size": 180.7, "mean_absolute_difference_in_changes_between_members_as_percent_of_their_mean_size": 39.5}}}, {"quantity": "the mean over sites of the level (0/−1) over the valence edge, in eV", "methods_and_checks": ["Plane-wave PAW DFT in our DFT code, in periodic amorphous cells of about 72 metal atoms that a learned potential quenched and r²SCAN relaxed. r²SCAN found the structures, and the hybrids are single points there. DD-PBE0 has 1/ε∞ of exact exchange, and HISS is a double range-separated hybrid. Each site is an O that was chosen at random, apart from its cell's others. \"HSE06, relaxed\" is no single point, but has each structure converged again in HSE06. At each charge DFT relaxed starting structures about the site. Where a first round of those gave a form of the wanted sort, with an even number of electrons, a learned potential proposed more. The lowest form of that sort was taken, which needn't be the lowest in the cell. Where hops were searched, it then settled, step by step, into any lower minimum that it reaches with its charge kept, either over less than 0.2 eV or, if that minimum is no hop away, by a way no higher than its lowest hop. The film wasn't annealed about it. At −2 the added O is an oxide ion like the rest, and is taken to be the one that is left over when all O are matched to the perfect film's sites by the least movement. At 0 two O are bonded, as a peroxide. The first starts lay within about 3.5 Å of the chosen O, and were followed wherever they relaxed to. The charge −1, which has one hole within 4.2 Å of the added O, was searched from their forms. A single hole counts as trapped if two atoms have at least 0.45 of its spin in r²SCAN, by Hirshfeld's moments. r²SCAN tends to spread a hole, and to distort the film too little about it. It may find none where a hybrid would, and the hybrids' single points may bind one too weakly. That, or a missed form, would make the correlation energy U too low. So a hole was also relaxed in HSE06 directly, with the metals pushed back from one O near the defect, and the spin set there. It began from r²SCAN's lowest minimum, or from the form with no hole, and r²SCAN's starts may include its result. In \"HSE06, relaxed\", levels and comparisons between sites take the lower of the two forms, unless that hole went over 4.2 Å away. Where it's over 0.1 eV the lower, those comparisons leave out the other methods' values that involve this charge, as a film's means always do. They leave out those values in every method where HSE06's hole didn't stay at the defect, and r²SCAN's lies over 0.2 eV above one that spread or went elsewhere. A formation energy has the Fermi level at the same method's conduction edge, counts O from ½O₂ at rest, and has Kumagai and Oba's correction for a charge's images. A level (q/q′) is the Fermi level at which those charges' lowest forms tie. Unless they say otherwise, levels are counted from the same method's conduction edge in the perfect cell, with its atoms at rest, so a positive one is in the band. The valence edge is that cell's highest filled level, and a level under it means that the holes would rather be in the band. Two charges' forms may lie at different places, and what is calculated from both then includes the energy of that move. A site that has no such form, as one that traps nothing, has no value. Two sites that lead to one form count once. The methods share their sites, so they can agree on a difference that is only the sites' scatter. At 30 sites of ten such defects in three compositions, r²SCAN's search was repeated with up to twice the starts and other random shakes. Of their 55 forms, 51 kept their energy within 0.05 eV. The other four differed by 0.3 to 0.5 eV (20 to 35% of r²SCAN's mean gap), two each way, so a search can miss a lower form. In cells four times as large, relaxed again in r²SCAN at the lower cutoff and with no new search, 55 formation energies moved by 0.13 eV, and 39 levels by 0.12 (root mean squares; both about 9% of that gap). Those of charged added O, of two holes and of two trapped electrons moved by up to 0.5. At the same structures, 16 r²SCAN levels differed in VASP by 0.04 eV, and 47 formation energies by 0.08 (root mean squares; 3 and 6% of that gap). From each method's conduction edge, 27 two-electron levels of added O, and of N, F or Cl in an O's place, lay on average 0.60 eV higher in r²SCAN than in the RPA with G₀W₀'s edge, and 0.42 higher in HSE06 (20 and 14% of G₀W₀'s gap). DD-PBE0's and HISS's differed from the RPA's by 2 and 4% of it (root mean squares). No energy or level of this defect in an amorphous film was compared with a measurement, so those and their trends with composition are unchecked. We found no sound measured energy of a peroxide of In, Ga or Zn. In crystals, the enthalpies of making Li₂O₂, SrO₂ and BaO₂ from their metals' oxides and O₂ were compared with measured ones, at 298 K and with r²SCAN's harmonic modes. HSE06's were too high by 0.29 eV for each added O (a root mean square; 49% of their size), which misses our bar of 0.2 eV, DD-PBE0's by 49%, HISS's by 41% and r²SCAN's by 27%. HSE06's changes between metals were off by 17% of the measured changes, within our bar of 50%. HSE06's gap of amorphous InGaZnO₄ is 21% under measured ones, and DD-PBE0's and HISS's are 8 to 9% over."], "members": [{"member": "In:Ga:Zn = 2:1:0, cooled at 10 K/ps", "note": "Over 16 of 16 sites, with a standard error of about 0.09. Hops were searched at 15 sites, which lets a form settle lower.", "HSE06, relaxed": 2.16}, {"member": "In:Ga:Zn = 2:1:1, cooled at 10 K/ps", "note": "Over 15 of 16 sites, with a standard error of about 0.07. Hops were searched at 16 sites, which lets a form settle lower.", "HSE06, relaxed": 1.89}, {"member": "In:Ga:Zn = 4:2:3, cooled at 10 K/ps", "note": "Over 11 of 12 sites, with a standard error of about 0.14. Hops were searched at 12 sites, which lets a form settle lower.", "HSE06, relaxed": 1.9}, {"member": "In:Ga:Zn = 2:1:2, cooled at 10 K/ps", "note": "Over 14 of 14 sites, with a standard error of about 0.08. Hops were searched at 14 sites, which lets a form settle lower.", "HSE06, relaxed": 2.0}, {"member": "In:Ga:Zn = 2:1:3, cooled at 10 K/ps", "note": "Over 14 of 14 sites, with a standard error of about 0.09. Hops were searched at 14 sites, which lets a form settle lower.", "HSE06, relaxed": 1.87}]}, {"quantity": "the mean over sites of the level (−1/−2) over the valence edge, in eV", "methods_and_checks": ["Plane-wave PAW DFT in our DFT code, in periodic amorphous cells of about 72 metal atoms that a learned potential quenched and r²SCAN relaxed. r²SCAN found the structures, and the hybrids are single points there. DD-PBE0 has 1/ε∞ of exact exchange, and HISS is a double range-separated hybrid. Each site is an O that was chosen at random, apart from its cell's others. \"HSE06, relaxed\" is no single point, but has each structure converged again in HSE06. At each charge DFT relaxed starting structures about the site. Where a first round of those gave a form of the wanted sort, with an even number of electrons, a learned potential proposed more. The lowest form of that sort was taken, which needn't be the lowest in the cell. Where hops were searched, it then settled, step by step, into any lower minimum that it reaches with its charge kept, either over less than 0.2 eV or, if that minimum is no hop away, by a way no higher than its lowest hop. The film wasn't annealed about it. At −2 the added O is an oxide ion like the rest, and is taken to be the one that is left over when all O are matched to the perfect film's sites by the least movement. At 0 two O are bonded, as a peroxide. The first starts lay within about 3.5 Å of the chosen O, and were followed wherever they relaxed to. The charge −1, which has one hole within 4.2 Å of the added O, was searched from their forms. A single hole counts as trapped if two atoms have at least 0.45 of its spin in r²SCAN, by Hirshfeld's moments. r²SCAN tends to spread a hole, and to distort the film too little about it. It may find none where a hybrid would, and the hybrids' single points may bind one too weakly. That, or a missed form, would make the correlation energy U too low. So a hole was also relaxed in HSE06 directly, with the metals pushed back from one O near the defect, and the spin set there. It began from r²SCAN's lowest minimum, or from the form with no hole, and r²SCAN's starts may include its result. In \"HSE06, relaxed\", levels and comparisons between sites take the lower of the two forms, unless that hole went over 4.2 Å away. Where it's over 0.1 eV the lower, those comparisons leave out the other methods' values that involve this charge, as a film's means always do. They leave out those values in every method where HSE06's hole didn't stay at the defect, and r²SCAN's lies over 0.2 eV above one that spread or went elsewhere. A formation energy has the Fermi level at the same method's conduction edge, counts O from ½O₂ at rest, and has Kumagai and Oba's correction for a charge's images. A level (q/q′) is the Fermi level at which those charges' lowest forms tie. Unless they say otherwise, levels are counted from the same method's conduction edge in the perfect cell, with its atoms at rest, so a positive one is in the band. The valence edge is that cell's highest filled level, and a level under it means that the holes would rather be in the band. Two charges' forms may lie at different places, and what is calculated from both then includes the energy of that move. A site that has no such form, as one that traps nothing, has no value. Two sites that lead to one form count once. The methods share their sites, so they can agree on a difference that is only the sites' scatter. At 30 sites of ten such defects in three compositions, r²SCAN's search was repeated with up to twice the starts and other random shakes. Of their 55 forms, 51 kept their energy within 0.05 eV. The other four differed by 0.3 to 0.5 eV (20 to 35% of r²SCAN's mean gap), two each way, so a search can miss a lower form. In cells four times as large, relaxed again in r²SCAN at the lower cutoff and with no new search, 55 formation energies moved by 0.13 eV, and 39 levels by 0.12 (root mean squares; both about 9% of that gap). Those of charged added O, of two holes and of two trapped electrons moved by up to 0.5. At the same structures, 16 r²SCAN levels differed in VASP by 0.04 eV, and 47 formation energies by 0.08 (root mean squares; 3 and 6% of that gap). From each method's conduction edge, 27 two-electron levels of added O, and of N, F or Cl in an O's place, lay on average 0.60 eV higher in r²SCAN than in the RPA with G₀W₀'s edge, and 0.42 higher in HSE06 (20 and 14% of G₀W₀'s gap). DD-PBE0's and HISS's differed from the RPA's by 2 and 4% of it (root mean squares). No energy or level of this defect in an amorphous film was compared with a measurement, so those and their trends with composition are unchecked. We found no sound measured energy of a peroxide of In, Ga or Zn. In crystals, the enthalpies of making Li₂O₂, SrO₂ and BaO₂ from their metals' oxides and O₂ were compared with measured ones, at 298 K and with r²SCAN's harmonic modes. HSE06's were too high by 0.29 eV for each added O (a root mean square; 49% of their size), which misses our bar of 0.2 eV, DD-PBE0's by 49%, HISS's by 41% and r²SCAN's by 27%. HSE06's changes between metals were off by 17% of the measured changes, within our bar of 50%. HSE06's gap of amorphous InGaZnO₄ is 21% under measured ones, and DD-PBE0's and HISS's are 8 to 9% over."], "members": [{"member": "In:Ga:Zn = 2:1:0, cooled at 10 K/ps", "note": "Over 15 of 16 sites, with a standard error of about 0.05. Hops were searched at 15 sites, which lets a form settle lower.", "HSE06, relaxed": 1.11}, {"member": "In:Ga:Zn = 2:1:1, cooled at 10 K/ps", "note": "Over 13 of 16 sites, with a standard error of about 0.07. Hops were searched at 16 sites, which lets a form settle lower.", "HSE06, relaxed": 1.07}, {"member": "In:Ga:Zn = 4:2:3, cooled at 10 K/ps", "note": "Over 12 of 12 sites, with a standard error of about 0.07. Hops were searched at 12 sites, which lets a form settle lower.", "HSE06, relaxed": 0.99}, {"member": "In:Ga:Zn = 2:1:2, cooled at 10 K/ps", "note": "Over 13 of 14 sites, with a standard error of about 0.06. Hops were searched at 14 sites, which lets a form settle lower.", "HSE06, relaxed": 1.08}, {"member": "In:Ga:Zn = 2:1:3, cooled at 10 K/ps", "note": "Over 13 of 14 sites, with a standard error of about 0.06. Hops were searched at 14 sites, which lets a form settle lower.", "HSE06, relaxed": 1.03}]}, {"quantity": "the mean over sites of the correlation energy U, which is the second electron's level less the first's, in eV", "methods_and_checks": ["Plane-wave PAW DFT in our DFT code, in periodic amorphous cells of about 72 metal atoms that a learned potential quenched and r²SCAN relaxed. r²SCAN found the structures, and the hybrids are single points there. DD-PBE0 has 1/ε∞ of exact exchange, and HISS is a double range-separated hybrid. Each site is an O that was chosen at random, apart from its cell's others. \"HSE06, relaxed\" is no single point, but has each structure converged again in HSE06. At each charge DFT relaxed starting structures about the site. Where a first round of those gave a form of the wanted sort, with an even number of electrons, a learned potential proposed more. The lowest form of that sort was taken, which needn't be the lowest in the cell. Where hops were searched, it then settled, step by step, into any lower minimum that it reaches with its charge kept, either over less than 0.2 eV or, if that minimum is no hop away, by a way no higher than its lowest hop. The film wasn't annealed about it. At −2 the added O is an oxide ion like the rest, and is taken to be the one that is left over when all O are matched to the perfect film's sites by the least movement. At 0 two O are bonded, as a peroxide. The first starts lay within about 3.5 Å of the chosen O, and were followed wherever they relaxed to. The charge −1, which has one hole within 4.2 Å of the added O, was searched from their forms. A single hole counts as trapped if two atoms have at least 0.45 of its spin in r²SCAN, by Hirshfeld's moments. r²SCAN tends to spread a hole, and to distort the film too little about it. It may find none where a hybrid would, and the hybrids' single points may bind one too weakly. That, or a missed form, would make the correlation energy U too low. So a hole was also relaxed in HSE06 directly, with the metals pushed back from one O near the defect, and the spin set there. It began from r²SCAN's lowest minimum, or from the form with no hole, and r²SCAN's starts may include its result. In \"HSE06, relaxed\", levels and comparisons between sites take the lower of the two forms, unless that hole went over 4.2 Å away. Where it's over 0.1 eV the lower, those comparisons leave out the other methods' values that involve this charge, as a film's means always do. They leave out those values in every method where HSE06's hole didn't stay at the defect, and r²SCAN's lies over 0.2 eV above one that spread or went elsewhere. A formation energy has the Fermi level at the same method's conduction edge, counts O from ½O₂ at rest, and has Kumagai and Oba's correction for a charge's images. A level (q/q′) is the Fermi level at which those charges' lowest forms tie. Unless they say otherwise, levels are counted from the same method's conduction edge in the perfect cell, with its atoms at rest, so a positive one is in the band. The valence edge is that cell's highest filled level, and a level under it means that the holes would rather be in the band. Two charges' forms may lie at different places, and what is calculated from both then includes the energy of that move. A site that has no such form, as one that traps nothing, has no value. Two sites that lead to one form count once. The methods share their sites, so they can agree on a difference that is only the sites' scatter. At 30 sites of ten such defects in three compositions, r²SCAN's search was repeated with up to twice the starts and other random shakes. Of their 55 forms, 51 kept their energy within 0.05 eV. The other four differed by 0.3 to 0.5 eV (20 to 35% of r²SCAN's mean gap), two each way, so a search can miss a lower form. In cells four times as large, relaxed again in r²SCAN at the lower cutoff and with no new search, 55 formation energies moved by 0.13 eV, and 39 levels by 0.12 (root mean squares; both about 9% of that gap). Those of charged added O, of two holes and of two trapped electrons moved by up to 0.5. At the same structures, 16 r²SCAN levels differed in VASP by 0.04 eV, and 47 formation energies by 0.08 (root mean squares; 3 and 6% of that gap). From each method's conduction edge, 27 two-electron levels of added O, and of N, F or Cl in an O's place, lay on average 0.60 eV higher in r²SCAN than in the RPA with G₀W₀'s edge, and 0.42 higher in HSE06 (20 and 14% of G₀W₀'s gap). DD-PBE0's and HISS's differed from the RPA's by 2 and 4% of it (root mean squares). No energy or level of this defect in an amorphous film was compared with a measurement, so those and their trends with composition are unchecked. We found no sound measured energy of a peroxide of In, Ga or Zn. In crystals, the enthalpies of making Li₂O₂, SrO₂ and BaO₂ from their metals' oxides and O₂ were compared with measured ones, at 298 K and with r²SCAN's harmonic modes. HSE06's were too high by 0.29 eV for each added O (a root mean square; 49% of their size), which misses our bar of 0.2 eV, DD-PBE0's by 49%, HISS's by 41% and r²SCAN's by 27%. HSE06's changes between metals were off by 17% of the measured changes, within our bar of 50%. HSE06's gap of amorphous InGaZnO₄ is 21% under measured ones, and DD-PBE0's and HISS's are 8 to 9% over."], "members": [{"member": "In:Ga:Zn = 2:1:0, cooled at 10 K/ps", "note": "Over 16 of 16 sites, with a standard error of about 0.07. Hops were searched at 15 sites, which lets a form settle lower.", "HSE06, relaxed": -1.05}, {"member": "In:Ga:Zn = 2:1:1, cooled at 10 K/ps", "note": "Over 14 of 16 sites, with a standard error of about 0.07. Hops were searched at 16 sites, which lets a form settle lower.", "HSE06, relaxed": -0.86}, {"member": "In:Ga:Zn = 4:2:3, cooled at 10 K/ps", "note": "Over 11 of 12 sites, with a standard error of about 0.15. Hops were searched at 12 sites, which lets a form settle lower.", "HSE06, relaxed": -0.89}, {"member": "In:Ga:Zn = 2:1:2, cooled at 10 K/ps", "note": "Over 13 of 14 sites, with a standard error of about 0.07. Hops were searched at 14 sites, which lets a form settle lower.", "HSE06, relaxed": -0.88}, {"member": "In:Ga:Zn = 2:1:3, cooled at 10 K/ps", "note": "Over 14 of 14 sites, with a standard error of about 0.09. Hops were searched at 14 sites, which lets a form settle lower.", "HSE06, relaxed": -0.86}]}, {"quantity": "the mean over sites of the formation energy at charge 0, in eV", "methods_and_checks": ["Plane-wave PAW DFT in our DFT code, in periodic amorphous cells of about 72 metal atoms that a learned potential quenched and r²SCAN relaxed. r²SCAN found the structures, and the hybrids are single points there. DD-PBE0 has 1/ε∞ of exact exchange, and HISS is a double range-separated hybrid. Each site is an O that was chosen at random, apart from its cell's others. \"HSE06, relaxed\" is no single point, but has each structure converged again in HSE06. At each charge DFT relaxed starting structures about the site. Where a first round of those gave a form of the wanted sort, with an even number of electrons, a learned potential proposed more. The lowest form of that sort was taken, which needn't be the lowest in the cell. Where hops were searched, it then settled, step by step, into any lower minimum that it reaches with its charge kept, either over less than 0.2 eV or, if that minimum is no hop away, by a way no higher than its lowest hop. The film wasn't annealed about it. At −2 the added O is an oxide ion like the rest, and is taken to be the one that is left over when all O are matched to the perfect film's sites by the least movement. At 0 two O are bonded, as a peroxide. The first starts lay within about 3.5 Å of the chosen O, and were followed wherever they relaxed to. The charge −1, which has one hole within 4.2 Å of the added O, was searched from their forms. A single hole counts as trapped if two atoms have at least 0.45 of its spin in r²SCAN, by Hirshfeld's moments. r²SCAN tends to spread a hole, and to distort the film too little about it. It may find none where a hybrid would, and the hybrids' single points may bind one too weakly. That, or a missed form, would make the correlation energy U too low. So a hole was also relaxed in HSE06 directly, with the metals pushed back from one O near the defect, and the spin set there. It began from r²SCAN's lowest minimum, or from the form with no hole, and r²SCAN's starts may include its result. In \"HSE06, relaxed\", levels and comparisons between sites take the lower of the two forms, unless that hole went over 4.2 Å away. Where it's over 0.1 eV the lower, those comparisons leave out the other methods' values that involve this charge, as a film's means always do. They leave out those values in every method where HSE06's hole didn't stay at the defect, and r²SCAN's lies over 0.2 eV above one that spread or went elsewhere. A formation energy has the Fermi level at the same method's conduction edge, counts O from ½O₂ at rest, and has Kumagai and Oba's correction for a charge's images. A level (q/q′) is the Fermi level at which those charges' lowest forms tie. Unless they say otherwise, levels are counted from the same method's conduction edge in the perfect cell, with its atoms at rest, so a positive one is in the band. The valence edge is that cell's highest filled level, and a level under it means that the holes would rather be in the band. Two charges' forms may lie at different places, and what is calculated from both then includes the energy of that move. A site that has no such form, as one that traps nothing, has no value. Two sites that lead to one form count once. The methods share their sites, so they can agree on a difference that is only the sites' scatter. At 30 sites of ten such defects in three compositions, r²SCAN's search was repeated with up to twice the starts and other random shakes. Of their 55 forms, 51 kept their energy within 0.05 eV. The other four differed by 0.3 to 0.5 eV (20 to 35% of r²SCAN's mean gap), two each way, so a search can miss a lower form. In cells four times as large, relaxed again in r²SCAN at the lower cutoff and with no new search, 55 formation energies moved by 0.13 eV, and 39 levels by 0.12 (root mean squares; both about 9% of that gap). Those of charged added O, of two holes and of two trapped electrons moved by up to 0.5. At the same structures, 16 r²SCAN levels differed in VASP by 0.04 eV, and 47 formation energies by 0.08 (root mean squares; 3 and 6% of that gap). From each method's conduction edge, 27 two-electron levels of added O, and of N, F or Cl in an O's place, lay on average 0.60 eV higher in r²SCAN than in the RPA with G₀W₀'s edge, and 0.42 higher in HSE06 (20 and 14% of G₀W₀'s gap). DD-PBE0's and HISS's differed from the RPA's by 2 and 4% of it (root mean squares). No energy or level of this defect in an amorphous film was compared with a measurement, so those and their trends with composition are unchecked. We found no sound measured energy of a peroxide of In, Ga or Zn. In crystals, the enthalpies of making Li₂O₂, SrO₂ and BaO₂ from their metals' oxides and O₂ were compared with measured ones, at 298 K and with r²SCAN's harmonic modes. HSE06's were too high by 0.29 eV for each added O (a root mean square; 49% of their size), which misses our bar of 0.2 eV, DD-PBE0's by 49%, HISS's by 41% and r²SCAN's by 27%. HSE06's changes between metals were off by 17% of the measured changes, within our bar of 50%. HSE06's gap of amorphous InGaZnO₄ is 21% under measured ones, and DD-PBE0's and HISS's are 8 to 9% over."], "members": [{"member": "In:Ga:Zn = 2:1:0, cooled at 10 K/ps", "note": "Over 16 of 16 sites, with a standard error of about 0.06. Hops were searched at 15 sites, which lets a form settle lower.", "r²SCAN": 0.81, "HSE06": 0.98, "DD-PBE0": 0.97, "HISS": 0.88, "HSE06, relaxed": 0.98}, {"member": "In:Ga:Zn = 2:1:1, cooled at 10 K/ps", "note": "Over 16 of 16 sites, with a standard error of about 0.04. Hops were searched at 16 sites, which lets a form settle lower.", "r²SCAN": 0.7, "HSE06": 0.91, "DD-PBE0": 0.9, "HISS": 0.85, "HSE06, relaxed": 0.91}, {"member": "In:Ga:Zn = 4:2:3, cooled at 10 K/ps", "note": "Over 10 of 12 sites, with a standard error of about 0.06. Hops were searched at 12 sites, which lets a form settle lower.", "r²SCAN": 0.75, "HSE06": 0.9, "DD-PBE0": 0.89, "HISS": 0.8, "HSE06, relaxed": 0.89}, {"member": "In:Ga:Zn = 2:1:2, cooled at 10 K/ps", "note": "Over 14 of 14 sites, with a standard error of about 0.06. Hops were searched at 14 sites, which lets a form settle lower.", "r²SCAN": 0.72, "HSE06": 0.89, "DD-PBE0": 0.88, "HISS": 0.81, "HSE06, relaxed": 0.88}, {"member": "In:Ga:Zn = 2:1:3, cooled at 10 K/ps", "note": "Over 14 of 14 sites, with a standard error of about 0.07. Hops were searched at 14 sites, which lets a form settle lower.", "r²SCAN": 0.61, "HSE06": 0.76, "DD-PBE0": 0.74, "HISS": 0.61, "HSE06, relaxed": 0.75}], "agreement": {"margin": 0.1, "all methods": {"on_each_member's_sign": {"agree": 5, "disagree": 0}, "on_each_pair's_order": {"agree": 3, "disagree": 0, "too_close_to_tell": 7}}, "HSE06 against r²SCAN": {"on_each_member's_sign": {"agree": 5, "disagree": 0}, "on_each_pair's_order": {"agree": 3, "disagree": 0, "too_close_to_tell": 7}, "mean_difference": 0.17, "mean_absolute_difference_as_percent_of_the_mean_size": 23.7, "mean_absolute_difference_in_changes_between_members_as_percent_of_their_mean_size": null}, "DD-PBE0 against r²SCAN": {"on_each_member's_sign": {"agree": 5, "disagree": 0}, "on_each_pair's_order": {"agree": 3, "disagree": 0, "too_close_to_tell": 7}, "mean_difference": 0.158, "mean_absolute_difference_as_percent_of_the_mean_size": 22.0, "mean_absolute_difference_in_changes_between_members_as_percent_of_their_mean_size": null}, "HISS against r²SCAN": {"on_each_member's_sign": {"agree": 5, "disagree": 0}, "on_each_pair's_order": {"agree": 3, "disagree": 0, "too_close_to_tell": 7}, "mean_difference": 0.072, "mean_absolute_difference_as_percent_of_the_mean_size": 10.0, "mean_absolute_difference_in_changes_between_members_as_percent_of_their_mean_size": null}, "HSE06, relaxed against r²SCAN": {"on_each_member's_sign": {"agree": 5, "disagree": 0}, "on_each_pair's_order": {"agree": 3, "disagree": 0, "too_close_to_tell": 7}, "mean_difference": 0.164, "mean_absolute_difference_as_percent_of_the_mean_size": 22.8, "mean_absolute_difference_in_changes_between_members_as_percent_of_their_mean_size": null}}}, {"quantity": "the mean over sites of the formation energy at charge −1, in eV", "methods_and_checks": ["Plane-wave PAW DFT in our DFT code, in periodic amorphous cells of about 72 metal atoms that a learned potential quenched and r²SCAN relaxed. r²SCAN found the structures, and the hybrids are single points there. DD-PBE0 has 1/ε∞ of exact exchange, and HISS is a double range-separated hybrid. Each site is an O that was chosen at random, apart from its cell's others. \"HSE06, relaxed\" is no single point, but has each structure converged again in HSE06. At each charge DFT relaxed starting structures about the site. Where a first round of those gave a form of the wanted sort, with an even number of electrons, a learned potential proposed more. The lowest form of that sort was taken, which needn't be the lowest in the cell. Where hops were searched, it then settled, step by step, into any lower minimum that it reaches with its charge kept, either over less than 0.2 eV or, if that minimum is no hop away, by a way no higher than its lowest hop. The film wasn't annealed about it. At −2 the added O is an oxide ion like the rest, and is taken to be the one that is left over when all O are matched to the perfect film's sites by the least movement. At 0 two O are bonded, as a peroxide. The first starts lay within about 3.5 Å of the chosen O, and were followed wherever they relaxed to. The charge −1, which has one hole within 4.2 Å of the added O, was searched from their forms. A single hole counts as trapped if two atoms have at least 0.45 of its spin in r²SCAN, by Hirshfeld's moments. r²SCAN tends to spread a hole, and to distort the film too little about it. It may find none where a hybrid would, and the hybrids' single points may bind one too weakly. That, or a missed form, would make the correlation energy U too low. So a hole was also relaxed in HSE06 directly, with the metals pushed back from one O near the defect, and the spin set there. It began from r²SCAN's lowest minimum, or from the form with no hole, and r²SCAN's starts may include its result. In \"HSE06, relaxed\", levels and comparisons between sites take the lower of the two forms, unless that hole went over 4.2 Å away. Where it's over 0.1 eV the lower, those comparisons leave out the other methods' values that involve this charge, as a film's means always do. They leave out those values in every method where HSE06's hole didn't stay at the defect, and r²SCAN's lies over 0.2 eV above one that spread or went elsewhere. A formation energy has the Fermi level at the same method's conduction edge, counts O from ½O₂ at rest, and has Kumagai and Oba's correction for a charge's images. A level (q/q′) is the Fermi level at which those charges' lowest forms tie. Unless they say otherwise, levels are counted from the same method's conduction edge in the perfect cell, with its atoms at rest, so a positive one is in the band. The valence edge is that cell's highest filled level, and a level under it means that the holes would rather be in the band. Two charges' forms may lie at different places, and what is calculated from both then includes the energy of that move. A site that has no such form, as one that traps nothing, has no value. Two sites that lead to one form count once. The methods share their sites, so they can agree on a difference that is only the sites' scatter. At 30 sites of ten such defects in three compositions, r²SCAN's search was repeated with up to twice the starts and other random shakes. Of their 55 forms, 51 kept their energy within 0.05 eV. The other four differed by 0.3 to 0.5 eV (20 to 35% of r²SCAN's mean gap), two each way, so a search can miss a lower form. In cells four times as large, relaxed again in r²SCAN at the lower cutoff and with no new search, 55 formation energies moved by 0.13 eV, and 39 levels by 0.12 (root mean squares; both about 9% of that gap). Those of charged added O, of two holes and of two trapped electrons moved by up to 0.5. At the same structures, 16 r²SCAN levels differed in VASP by 0.04 eV, and 47 formation energies by 0.08 (root mean squares; 3 and 6% of that gap). From each method's conduction edge, 27 two-electron levels of added O, and of N, F or Cl in an O's place, lay on average 0.60 eV higher in r²SCAN than in the RPA with G₀W₀'s edge, and 0.42 higher in HSE06 (20 and 14% of G₀W₀'s gap). DD-PBE0's and HISS's differed from the RPA's by 2 and 4% of it (root mean squares). No energy or level of this defect in an amorphous film was compared with a measurement, so those and their trends with composition are unchecked. We found no sound measured energy of a peroxide of In, Ga or Zn. In crystals, the enthalpies of making Li₂O₂, SrO₂ and BaO₂ from their metals' oxides and O₂ were compared with measured ones, at 298 K and with r²SCAN's harmonic modes. HSE06's were too high by 0.29 eV for each added O (a root mean square; 49% of their size), which misses our bar of 0.2 eV, DD-PBE0's by 49%, HISS's by 41% and r²SCAN's by 27%. HSE06's changes between metals were off by 17% of the measured changes, within our bar of 50%. HSE06's gap of amorphous InGaZnO₄ is 21% under measured ones, and DD-PBE0's and HISS's are 8 to 9% over."], "members": [{"member": "In:Ga:Zn = 2:1:0, cooled at 10 K/ps", "note": "Over 15 of 16 sites, with a standard error of about 0.06. Hops were searched at 15 sites, which lets a form settle lower.", "HSE06, relaxed": 0.67}, {"member": "In:Ga:Zn = 2:1:1, cooled at 10 K/ps", "note": "Over 14 of 16 sites, with a standard error of about 0.06. Hops were searched at 16 sites, which lets a form settle lower.", "HSE06, relaxed": 0.37}, {"member": "In:Ga:Zn = 4:2:3, cooled at 10 K/ps", "note": "Over 12 of 12 sites, with a standard error of about 0.12. Hops were searched at 12 sites, which lets a form settle lower.", "HSE06, relaxed": 0.47}, {"member": "In:Ga:Zn = 2:1:2, cooled at 10 K/ps", "note": "Over 14 of 14 sites, with a standard error of about 0.04. Hops were searched at 14 sites, which lets a form settle lower.", "HSE06, relaxed": 0.52}, {"member": "In:Ga:Zn = 2:1:3, cooled at 10 K/ps", "note": "Over 13 of 14 sites, with a standard error of about 0.08. Hops were searched at 14 sites, which lets a form settle lower.", "HSE06, relaxed": 0.39}]}, {"quantity": "the mean over sites of the formation energy at charge −2, in eV", "methods_and_checks": ["Plane-wave PAW DFT in our DFT code, in periodic amorphous cells of about 72 metal atoms that a learned potential quenched and r²SCAN relaxed. r²SCAN found the structures, and the hybrids are single points there. DD-PBE0 has 1/ε∞ of exact exchange, and HISS is a double range-separated hybrid. Each site is an O that was chosen at random, apart from its cell's others. \"HSE06, relaxed\" is no single point, but has each structure converged again in HSE06. At each charge DFT relaxed starting structures about the site. Where a first round of those gave a form of the wanted sort, with an even number of electrons, a learned potential proposed more. The lowest form of that sort was taken, which needn't be the lowest in the cell. Where hops were searched, it then settled, step by step, into any lower minimum that it reaches with its charge kept, either over less than 0.2 eV or, if that minimum is no hop away, by a way no higher than its lowest hop. The film wasn't annealed about it. At −2 the added O is an oxide ion like the rest, and is taken to be the one that is left over when all O are matched to the perfect film's sites by the least movement. At 0 two O are bonded, as a peroxide. The first starts lay within about 3.5 Å of the chosen O, and were followed wherever they relaxed to. The charge −1, which has one hole within 4.2 Å of the added O, was searched from their forms. A single hole counts as trapped if two atoms have at least 0.45 of its spin in r²SCAN, by Hirshfeld's moments. r²SCAN tends to spread a hole, and to distort the film too little about it. It may find none where a hybrid would, and the hybrids' single points may bind one too weakly. That, or a missed form, would make the correlation energy U too low. So a hole was also relaxed in HSE06 directly, with the metals pushed back from one O near the defect, and the spin set there. It began from r²SCAN's lowest minimum, or from the form with no hole, and r²SCAN's starts may include its result. In \"HSE06, relaxed\", levels and comparisons between sites take the lower of the two forms, unless that hole went over 4.2 Å away. Where it's over 0.1 eV the lower, those comparisons leave out the other methods' values that involve this charge, as a film's means always do. They leave out those values in every method where HSE06's hole didn't stay at the defect, and r²SCAN's lies over 0.2 eV above one that spread or went elsewhere. A formation energy has the Fermi level at the same method's conduction edge, counts O from ½O₂ at rest, and has Kumagai and Oba's correction for a charge's images. A level (q/q′) is the Fermi level at which those charges' lowest forms tie. Unless they say otherwise, levels are counted from the same method's conduction edge in the perfect cell, with its atoms at rest, so a positive one is in the band. The valence edge is that cell's highest filled level, and a level under it means that the holes would rather be in the band. Two charges' forms may lie at different places, and what is calculated from both then includes the energy of that move. A site that has no such form, as one that traps nothing, has no value. Two sites that lead to one form count once. The methods share their sites, so they can agree on a difference that is only the sites' scatter. At 30 sites of ten such defects in three compositions, r²SCAN's search was repeated with up to twice the starts and other random shakes. Of their 55 forms, 51 kept their energy within 0.05 eV. The other four differed by 0.3 to 0.5 eV (20 to 35% of r²SCAN's mean gap), two each way, so a search can miss a lower form. In cells four times as large, relaxed again in r²SCAN at the lower cutoff and with no new search, 55 formation energies moved by 0.13 eV, and 39 levels by 0.12 (root mean squares; both about 9% of that gap). Those of charged added O, of two holes and of two trapped electrons moved by up to 0.5. At the same structures, 16 r²SCAN levels differed in VASP by 0.04 eV, and 47 formation energies by 0.08 (root mean squares; 3 and 6% of that gap). From each method's conduction edge, 27 two-electron levels of added O, and of N, F or Cl in an O's place, lay on average 0.60 eV higher in r²SCAN than in the RPA with G₀W₀'s edge, and 0.42 higher in HSE06 (20 and 14% of G₀W₀'s gap). DD-PBE0's and HISS's differed from the RPA's by 2 and 4% of it (root mean squares). No energy or level of this defect in an amorphous film was compared with a measurement, so those and their trends with composition are unchecked. We found no sound measured energy of a peroxide of In, Ga or Zn. In crystals, the enthalpies of making Li₂O₂, SrO₂ and BaO₂ from their metals' oxides and O₂ were compared with measured ones, at 298 K and with r²SCAN's harmonic modes. HSE06's were too high by 0.29 eV for each added O (a root mean square; 49% of their size), which misses our bar of 0.2 eV, DD-PBE0's by 49%, HISS's by 41% and r²SCAN's by 27%. HSE06's changes between metals were off by 17% of the measured changes, within our bar of 50%. HSE06's gap of amorphous InGaZnO₄ is 21% under measured ones, and DD-PBE0's and HISS's are 8 to 9% over."], "members": [{"member": "In:Ga:Zn = 2:1:0, cooled at 10 K/ps", "note": "Over 15 of 16 sites, with a standard error of about 0.10. Hops were searched at 15 sites, which lets a form settle lower.", "r²SCAN": -0.52, "HSE06": -0.62, "DD-PBE0": -1.32, "HISS": -1.65, "HSE06, relaxed": -0.7}, {"member": "In:Ga:Zn = 2:1:1, cooled at 10 K/ps", "note": "Over 13 of 16 sites, with a standard error of about 0.09. Hops were searched at 16 sites, which lets a form settle lower.", "r²SCAN": -0.77, "HSE06": -0.87, "DD-PBE0": -1.63, "HISS": -1.81, "HSE06, relaxed": -0.95}, {"member": "In:Ga:Zn = 4:2:3, cooled at 10 K/ps", "note": "Over 12 of 12 sites, with a standard error of about 0.16. Hops were searched at 12 sites, which lets a form settle lower.", "r²SCAN": -0.65, "HSE06": -0.74, "DD-PBE0": -1.49, "HISS": -1.62, "HSE06, relaxed": -0.81}, {"member": "In:Ga:Zn = 2:1:2, cooled at 10 K/ps", "note": "Over 13 of 14 sites, with a standard error of about 0.08. Hops were searched at 14 sites, which lets a form settle lower.", "r²SCAN": -0.56, "HSE06": -0.68, "DD-PBE0": -1.42, "HISS": -1.6, "HSE06, relaxed": -0.76}, {"member": "In:Ga:Zn = 2:1:3, cooled at 10 K/ps", "note": "Over 13 of 14 sites, with a standard error of about 0.10. Hops were searched at 14 sites, which lets a form settle lower.", "r²SCAN": -0.66, "HSE06": -0.76, "DD-PBE0": -1.46, "HISS": -1.67, "HSE06, relaxed": -0.82}], "agreement": {"margin": 0.23, "all methods": {"on_each_member's_sign": {"agree": 5, "disagree": 0}, "on_each_pair's_order": {"agree": 0, "disagree": 0, "too_close_to_tell": 10}}, "HSE06 against r²SCAN": {"on_each_member's_sign": {"agree": 5, "disagree": 0}, "on_each_pair's_order": {"agree": 1, "disagree": 0, "too_close_to_tell": 9}, "mean_difference": -0.102, "mean_absolute_difference_as_percent_of_the_mean_size": 16.1, "mean_absolute_difference_in_changes_between_members_as_percent_of_their_mean_size": null}, "DD-PBE0 against r²SCAN": {"on_each_member's_sign": {"agree": 5, "disagree": 0}, "on_each_pair's_order": {"agree": 1, "disagree": 0, "too_close_to_tell": 9}, "mean_difference": -0.832, "mean_absolute_difference_as_percent_of_the_mean_size": 131.6, "mean_absolute_difference_in_changes_between_members_as_percent_of_their_mean_size": null}, "HISS against r²SCAN": {"on_each_member's_sign": {"agree": 5, "disagree": 0}, "on_each_pair's_order": {"agree": 0, "disagree": 0, "too_close_to_tell": 10}, "mean_difference": -1.04, "mean_absolute_difference_as_percent_of_the_mean_size": 164.2, "mean_absolute_difference_in_changes_between_members_as_percent_of_their_mean_size": null}, "HSE06, relaxed against r²SCAN": {"on_each_member's_sign": {"agree": 5, "disagree": 0}, "on_each_pair's_order": {"agree": 1, "disagree": 0, "too_close_to_tell": 9}, "mean_difference": -0.176, "mean_absolute_difference_as_percent_of_the_mean_size": 27.8, "mean_absolute_difference_in_changes_between_members_as_percent_of_their_mean_size": null}}}]}